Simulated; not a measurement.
{"material": "C in Ag at 750 K", "family": "solutes at the grain boundaries of a chip's metals", "design": {"metal": "Ag", "solute": "C", "kelvin": 750}, "subject": "A solute's segregation to high-angle grain boundaries of a metal", "method": "The DFT code: r²SCAN with PAW at 420 eV and Gaussian smearing of 0.2 eV, extrapolated to none, with spin where the host is Ni, and a starting spin on solutes that may keep one. One solute lies in a cube of 108 atoms, or at one of three high-angle boundaries in a periodic bicrystal of 88 to 100. The learned potential PET-OMat (or PET-MAD, for O and F in Ni) picks up to four sites at each, and DFT relaxes them. The boundaries' widths, the harmonic vibrations and the thermal expansion come from such a potential. White and Coghlan's isotherm combines the sites. Each energy is corrected, from DFT's stress, for the strain that the cell would release if the grain could swell or the boundary widen. The boundary's stiffness is the potential's.", "check_against_measurements": {"summary": "Fourteen pairs, eleven in Cu or Ni and one each in Al, Pt and Nb, were compared with tracer diffusion, Auger spectra, microanalysis and boundary energies (among them Divinski and co-workers' on Ag, Bi, Ge and Ni in Cu), whose methods can differ by 0.3 eV, and by 0.9 for Fe in Cu. The change between two solutes, which was tested only in Cu and Ni, was 0.28 eV off, against 0.46 for predicting no change (in Cu alone, 0.27 against 0.34), with 17 of 18 large changes in the right direction, and our values were on average 0.2 eV too strong, and up to 0.5, or 0.7 for Co in Nb, a metal that isn't offered because one of our boundaries in it is unsound. The measured values were about 0.6 of ours, so the error grows with the strength, and none stronger than −1.1 eV was checked outside Fe. In Fe, which isn't offered, ten pairs did worse than predicting no change (0.55 against 0.35). Six more pairs, whose measurements are probably only bounds, came out 0.2 to 0.7 eV stronger than those, and nothing checks a solute in Ag, the deepest site or the added volume. The clean boundaries' energies, which the reports print, failed a check against hot metals (0.92 J/m² in Cu, against 0.63).", "properties": {"free energy of segregation to the boundaries": {"bar": "missed, with an error in a change of 0.28 eV on the fourteen pairs that we picked after seeing the measurements and before calculating, which is just at the bar and beats the 0.46 of predicting no change, and of 0.47 eV, with 12 of 18 large changes in the right direction, under the rules as first written, where predicting no change gives 0.39", "least_change_taken_as_resolved": "0.55 eV"}}, "failed": {"a clean boundary's energy": "an error in a change of 0.60 in the logarithm, against a bar of 0.30 and 0.50 for predicting no change"}}, "limits": "Three ordered boundaries stand for a polycrystal's. The sites fill independently, so solutes neither attract nor repel one another, beyond their own images 7 to 10 Å away. Whether the solute would dissolve or precipitate isn't tested. A site is set aside if the boundary rebuilds around it and stays so without the solute. In the small cell one grain can slide about 1 Å towards a solute. Such sites are kept, and their number is rough. A solute with no preference comes out near −0.05 eV, since the sites that are counted can make several monolayers. A solute with spin starts from one state in each cell, and no lower one is sought. In test cells of non-magnetic metals, of which only Cu's had a grain boundary, other starts lowered none by more than 0.13 eV, except Co in Au (0.7 eV).", "values": [{"property": "volume that one dissolved atom adds", "value": 10.594, "unit": "Å³"}, {"property": "free energy of segregation to the boundaries", "value": -0.161, "unit": "eV"}, {"property": "segregation energy at the deepest site that was calculated", "value": -0.491, "unit": "eV"}], "free_energy_of_segregation_eV_by_kelvin": {"400": -0.281, "500": -0.242, "600": -0.207, "700": -0.176, "800": -0.146, "900": -0.119}, "report": "Ag is fcc here, with a = 4.105 Å and a bulk modulus of 102 GPa.\nIn the grain, C (interstitial, 6 neighbours at 2.18 Å and the next at 3.58) changes the volume by +10.59 Å³, or +61% of one Ag atom's. The learned potential PET-OMat relaxed that cell, and r²SCAN relaxed it further.\nThe energy to move one C from the grain to each site, without vibrations, so that a negative one attracts it. The learned potential PET-OMat picked and first relaxed these sites, and r²SCAN in the DFT code relaxed them further wherever its forces asked for that. A site's number names a place in that clean boundary, and is the same for every solute in this metal. Its count can take in other sites that are nearly alike.\n  Σ5(210) tilt, clean 0.58 J/m² at 0 K:\n    -0.49 eV, counted as 5.3 sites/nm² (interstitial, 6 neighbours at 2.22–2.24 Å and the next at 3.69)\n    -0.37 eV, counted as 5.3 sites/nm² (interstitial, 7 neighbours at 2.32–2.44 Å and the next at 3.26)\n    -0.28 eV, counted as 10.6 sites/nm² (interstitial, 6 neighbours at 2.16–2.34 Å and the next at 3.41)\n    -0.27 eV, counted as 10.6 sites/nm² (in place of one Ag, 0.5 Å from site 1, with like sites only 2.62 Å apart, 6 neighbours at 2.24–2.35 Å and the next at 2.92)\n  Σ9(221) tilt, clean 0.45 J/m² at 0 K:\n    -0.27 eV, counted as 7.9 sites/nm² (interstitial, with like sites only 2.89 Å apart, 6 neighbours at 2.25–2.32 Å and the next at 3.00)\n    -0.18 eV, counted as 4.0 sites/nm² (interstitial, with like sites only 2.89 Å apart, 5 neighbours at 2.22–2.23 Å and the next at 2.95)\n    -0.03 eV, counted as 7.9 sites/nm² (interstitial, with like sites only 2.89 Å apart, 6 neighbours at 2.16–2.20 Å and the next at 3.48)\n    +0.13 eV, counted as 4.0 sites/nm² (in place of one Ag, 1.0 Å from site 1, with like sites only 2.90 Å apart, 5 neighbours at 2.25–2.26 Å and the next at 3.08)\n  Σ5(100) twist, clean 0.47 J/m² at 0 K:\n    -0.48 eV, counted as 9.5 sites/nm² (interstitial, 6 neighbours at 2.24–2.35 Å and the next at 2.93)\n    -0.11 eV, counted as 4.7 sites/nm² (interstitial, 6 neighbours at 2.17–2.31 Å and the next at 3.50)\n    -0.01 eV, counted as 19.0 sites/nm² (interstitial, 6 neighbours at 2.17–2.20 Å and the next at 3.47)\n    Sites set aside, since the metal stayed rebuilt in the potential once the solute was gone: 1.\nTo the three boundaries together, at 750 K and a quarter of a monolayer, the free energy of segregation is -0.16 eV. It would be -0.40 without the vibrations and thermal expansion, which are the learned potential's, on the structures that it relaxed.", "cells": [{"cell": "clean grain", "dft_version": "0.2.0", "k_mesh": [6, 6, 6], "energy_eV": -821225.5032094361, "stress_GPa": [[0.0319, -0.0, 0.0], [-0.0, 0.0319, -0.0], [0.0, -0.0, 0.0319]], "total_site_moment_bohr_magnetons": 0.0, "start_made_by": "the ideal lattice", "start_angstrom": {"symbols": ["Ag", "Ag", "Ag", "Ag", "Ag", "Ag", "Ag", "Ag", "Ag", "Ag", "Ag", "Ag", "Ag", "Ag", "Ag", "Ag", "Ag", "Ag", "Ag", "Ag", "Ag", "Ag", "Ag", "Ag", "Ag", "Ag", "Ag", "Ag", "Ag", "Ag", "Ag", "Ag", "Ag", "Ag", "Ag", "Ag", "Ag", "Ag", "Ag", "Ag", "Ag", "Ag", "Ag", "Ag", "Ag", "Ag", "Ag", "Ag", "Ag", "Ag", "Ag", "Ag", "Ag", "Ag", "Ag", "Ag", "Ag", "Ag", "Ag", "Ag", "Ag", "Ag", "Ag", "Ag", "Ag", "Ag", "Ag", "Ag", "Ag", "Ag", "Ag", "Ag", "Ag", "Ag", "Ag", "Ag", "Ag", "Ag", "Ag", "Ag", "Ag", "Ag", "Ag", "Ag", "Ag", "Ag", "Ag", "Ag", "Ag", "Ag", "Ag", "Ag", "Ag", "Ag", "Ag", "Ag", "Ag", "Ag", "Ag", "Ag", "Ag", "Ag", "Ag", "Ag", "Ag", "Ag", "Ag", "Ag"], "cell": [[12.3144, 0.0, 0.0], [0.0, 12.3144, 0.0], [0.0, 0.0, 12.3144]], "positions": [[0.0, 0.0, 0.0], [0.0, 2.0524, 2.0524], [2.0524, 0.0, 2.0524], [2.0524, 2.0524, 0.0], [0.0, 0.0, 4.1048], [0.0, 2.0524, 6.1572], [2.0524, 0.0, 6.1572], [2.0524, 2.0524, 4.1048], [0.0, 0.0, 8.2096], [0.0, 2.0524, 10.262], [2.0524, 0.0, 10.262], [2.0524, 2.0524, 8.2096], [0.0, 4.1048, 0.0], [0.0, 6.1572, 2.0524], [2.0524, 4.1048, 2.0524], [2.0524, 6.1572, 0.0], [0.0, 4.1048, 4.1048], [0.0, 6.1572, 6.1572], [2.0524, 4.1048, 6.1572], [2.0524, 6.1572, 4.1048], [0.0, 4.1048, 8.2096], [0.0, 6.1572, 10.262], [2.0524, 4.1048, 10.262], [2.0524, 6.1572, 8.2096], [0.0, 8.2096, 0.0], [0.0, 10.262, 2.0524], [2.0524, 8.2096, 2.0524], [2.0524, 10.262, 0.0], [0.0, 8.2096, 4.1048], [0.0, 10.262, 6.1572], [2.0524, 8.2096, 6.1572], [2.0524, 10.262, 4.1048], [0.0, 8.2096, 8.2096], [0.0, 10.262, 10.262], [2.0524, 8.2096, 10.262], [2.0524, 10.262, 8.2096], [4.1048, 0.0, 0.0], [4.1048, 2.0524, 2.0524], [6.1572, 0.0, 2.0524], [6.1572, 2.0524, 0.0], [4.1048, 0.0, 4.1048], [4.1048, 2.0524, 6.1572], [6.1572, 0.0, 6.1572], [6.1572, 2.0524, 4.1048], [4.1048, 0.0, 8.2096], [4.1048, 2.0524, 10.262], [6.1572, 0.0, 10.262], [6.1572, 2.0524, 8.2096], [4.1048, 4.1048, 0.0], [4.1048, 6.1572, 2.0524], [6.1572, 4.1048, 2.0524], [6.1572, 6.1572, 0.0], [4.1048, 4.1048, 4.1048], [4.1048, 6.1572, 6.1572], [6.1572, 4.1048, 6.1572], [6.1572, 6.1572, 4.1048], [4.1048, 4.1048, 8.2096], [4.1048, 6.1572, 10.262], [6.1572, 4.1048, 10.262], [6.1572, 6.1572, 8.2096], [4.1048, 8.2096, 0.0], [4.1048, 10.262, 2.0524], [6.1572, 8.2096, 2.0524], [6.1572, 10.262, 0.0], [4.1048, 8.2096, 4.1048], [4.1048, 10.262, 6.1572], [6.1572, 8.2096, 6.1572], [6.1572, 10.262, 4.1048], [4.1048, 8.2096, 8.2096], [4.1048, 10.262, 10.262], [6.1572, 8.2096, 10.262], [6.1572, 10.262, 8.2096], [8.2096, 0.0, 0.0], [8.2096, 2.0524, 2.0524], [10.262, 0.0, 2.0524], [10.262, 2.0524, 0.0], [8.2096, 0.0, 4.1048], [8.2096, 2.0524, 6.1572], [10.262, 0.0, 6.1572], [10.262, 2.0524, 4.1048], [8.2096, 0.0, 8.2096], [8.2096, 2.0524, 10.262], [10.262, 0.0, 10.262], [10.262, 2.0524, 8.2096], [8.2096, 4.1048, 0.0], [8.2096, 6.1572, 2.0524], [10.262, 4.1048, 2.0524], [10.262, 6.1572, 0.0], [8.2096, 4.1048, 4.1048], [8.2096, 6.1572, 6.1572], [10.262, 4.1048, 6.1572], [10.262, 6.1572, 4.1048], [8.2096, 4.1048, 8.2096], [8.2096, 6.1572, 10.262], [10.262, 4.1048, 10.262], [10.262, 6.1572, 8.2096], [8.2096, 8.2096, 0.0], [8.2096, 10.262, 2.0524], [10.262, 8.2096, 2.0524], [10.262, 10.262, 0.0], [8.2096, 8.2096, 4.1048], [8.2096, 10.262, 6.1572], [10.262, 8.2096, 6.1572], [10.262, 10.262, 4.1048], [8.2096, 8.2096, 8.2096], [8.2096, 10.262, 10.262], [10.262, 8.2096, 10.262], [10.262, 10.262, 8.2096]]}, "relaxed_by_dft_angstrom": {"symbols": ["Ag", "Ag", "Ag", "Ag", "Ag", "Ag", "Ag", "Ag", "Ag", "Ag", "Ag", "Ag", "Ag", "Ag", "Ag", "Ag", "Ag", "Ag", "Ag", "Ag", "Ag", "Ag", "Ag", "Ag", "Ag", "Ag", "Ag", "Ag", "Ag", "Ag", "Ag", "Ag", "Ag", "Ag", "Ag", "Ag", "Ag", "Ag", "Ag", "Ag", "Ag", "Ag", "Ag", "Ag", "Ag", "Ag", "Ag", "Ag", "Ag", "Ag", "Ag", "Ag", "Ag", "Ag", "Ag", "Ag", "Ag", "Ag", "Ag", "Ag", "Ag", "Ag", "Ag", "Ag", "Ag", "Ag", "Ag", "Ag", "Ag", "Ag", "Ag", "Ag", "Ag", "Ag", "Ag", "Ag", "Ag", "Ag", "Ag", "Ag", "Ag", "Ag", "Ag", "Ag", "Ag", "Ag", "Ag", "Ag", "Ag", "Ag", "Ag", "Ag", "Ag", "Ag", "Ag", "Ag", "Ag", "Ag", "Ag", "Ag", "Ag", "Ag", "Ag", "Ag", "Ag", "Ag", "Ag", "Ag"], "cell": [[12.3144, 0.0, 0.0], [0.0, 12.3144, 0.0], [0.0, 0.0, 12.3144]], "positions": [[0.0, 0.0, 0.0], [0.0, 2.0524, 2.0524], [2.0524, 0.0, 2.0524], [2.0524, 2.0524, 0.0], [0.0, 0.0, 4.1048], [0.0, 2.0524, 6.1572], [2.0524, 0.0, 6.1572], [2.0524, 2.0524, 4.1048], [0.0, 0.0, 8.2096], [0.0, 2.0524, 10.262], [2.0524, 0.0, 10.262], [2.0524, 2.0524, 8.2096], [0.0, 4.1048, 0.0], [0.0, 6.1572, 2.0524], [2.0524, 4.1048, 2.0524], [2.0524, 6.1572, 0.0], [0.0, 4.1048, 4.1048], [0.0, 6.1572, 6.1572], [2.0524, 4.1048, 6.1572], [2.0524, 6.1572, 4.1048], [0.0, 4.1048, 8.2096], [0.0, 6.1572, 10.262], [2.0524, 4.1048, 10.262], [2.0524, 6.1572, 8.2096], [0.0, 8.2096, 0.0], [0.0, 10.262, 2.0524], [2.0524, 8.2096, 2.0524], [2.0524, 10.262, 0.0], [0.0, 8.2096, 4.1048], [0.0, 10.262, 6.1572], [2.0524, 8.2096, 6.1572], [2.0524, 10.262, 4.1048], [0.0, 8.2096, 8.2096], [0.0, 10.262, 10.262], [2.0524, 8.2096, 10.262], [2.0524, 10.262, 8.2096], [4.1048, 0.0, 0.0], [4.1048, 2.0524, 2.0524], [6.1572, 0.0, 2.0524], [6.1572, 2.0524, 0.0], [4.1048, 0.0, 4.1048], [4.1048, 2.0524, 6.1572], [6.1572, 0.0, 6.1572], [6.1572, 2.0524, 4.1048], [4.1048, 0.0, 8.2096], [4.1048, 2.0524, 10.262], [6.1572, 0.0, 10.262], [6.1572, 2.0524, 8.2096], [4.1048, 4.1048, 0.0], [4.1048, 6.1572, 2.0524], [6.1572, 4.1048, 2.0524], [6.1572, 6.1572, 0.0], [4.1048, 4.1048, 4.1048], [4.1048, 6.1572, 6.1572], [6.1572, 4.1048, 6.1572], [6.1572, 6.1572, 4.1048], [4.1048, 4.1048, 8.2096], [4.1048, 6.1572, 10.262], [6.1572, 4.1048, 10.262], [6.1572, 6.1572, 8.2096], [4.1048, 8.2096, 0.0], [4.1048, 10.262, 2.0524], [6.1572, 8.2096, 2.0524], [6.1572, 10.262, 0.0], [4.1048, 8.2096, 4.1048], [4.1048, 10.262, 6.1572], [6.1572, 8.2096, 6.1572], [6.1572, 10.262, 4.1048], [4.1048, 8.2096, 8.2096], [4.1048, 10.262, 10.262], [6.1572, 8.2096, 10.262], [6.1572, 10.262, 8.2096], [8.2096, 0.0, 0.0], [8.2096, 2.0524, 2.0524], [10.262, 0.0, 2.0524], [10.262, 2.0524, 0.0], [8.2096, 0.0, 4.1048], [8.2096, 2.0524, 6.1572], [10.262, 0.0, 6.1572], [10.262, 2.0524, 4.1048], [8.2096, 0.0, 8.2096], [8.2096, 2.0524, 10.262], [10.262, 0.0, 10.262], [10.262, 2.0524, 8.2096], [8.2096, 4.1048, 0.0], [8.2096, 6.1572, 2.0524], [10.262, 4.1048, 2.0524], [10.262, 6.1572, 0.0], [8.2096, 4.1048, 4.1048], [8.2096, 6.1572, 6.1572], [10.262, 4.1048, 6.1572], [10.262, 6.1572, 4.1048], [8.2096, 4.1048, 8.2096], [8.2096, 6.1572, 10.262], [10.262, 4.1048, 10.262], [10.262, 6.1572, 8.2096], [8.2096, 8.2096, 0.0], [8.2096, 10.262, 2.0524], [10.262, 8.2096, 2.0524], [10.262, 10.262, 0.0], [8.2096, 8.2096, 4.1048], [8.2096, 10.262, 6.1572], [10.262, 8.2096, 6.1572], [10.262, 10.262, 4.1048], [8.2096, 8.2096, 8.2096], [8.2096, 10.262, 10.262], [10.262, 8.2096, 10.262], [10.262, 10.262, 8.2096]]}}, {"cell": "grain with one C", "site": "interstitial, 6 neighbours at 2.18 Å and the next at 3.58", "energy_from_the_grain_eV": 0.0, "k_mesh": [6, 6, 6], "energy_eV": -821473.006647121, "stress_GPa": [[-0.5479, -0.0, -0.0], [-0.0, -0.5479, -0.0], [-0.0, -0.0, -0.5479]], "total_site_moment_bohr_magnetons": 0.0, "start_made_by": "relaxation in the learned potential PET-OMat", "start_angstrom": {"symbols": ["Ag", "Ag", "Ag", "Ag", "Ag", "Ag", "Ag", "Ag", "Ag", "Ag", "Ag", "Ag", "Ag", "Ag", "Ag", "Ag", "Ag", "Ag", "Ag", "Ag", "Ag", "Ag", "Ag", "Ag", "Ag", "Ag", "Ag", "Ag", "Ag", "Ag", "Ag", "Ag", "Ag", "Ag", "Ag", "Ag", "Ag", "Ag", "Ag", "Ag", "Ag", "Ag", "Ag", "Ag", "Ag", "Ag", "Ag", "Ag", "Ag", "Ag", "Ag", "Ag", "Ag", "Ag", "Ag", "Ag", "Ag", "Ag", "Ag", "Ag", "Ag", "Ag", "Ag", "Ag", "Ag", "Ag", "Ag", "Ag", "Ag", "Ag", "Ag", "Ag", "Ag", "Ag", "Ag", "Ag", "Ag", "Ag", "Ag", "Ag", "Ag", "Ag", "Ag", "Ag", "Ag", "Ag", "Ag", "Ag", "Ag", "Ag", "Ag", "Ag", "Ag", "Ag", "Ag", "Ag", "Ag", "Ag", "Ag", "Ag", "Ag", "Ag", "Ag", "Ag", "Ag", "Ag", "Ag", "Ag", "C"], "cell": [[12.3144, 0.0, 0.0], [0.0, 12.3144, 0.0], [0.0, 0.0, 12.3144]], "positions": [[-0.099468, 0.002831, 0.005463], [-0.014177, 2.070767, 2.073399], [2.053759, 0.002831, 2.15869], [2.053759, 2.156058, 0.005463], [-0.009345, 0.002831, 4.134051], [-0.007817, 2.064407, 6.162663], [2.053759, 0.002831, 6.162663], [2.053759, 2.065935, 4.134051], [-0.009345, 0.002831, 8.191275], [-0.014177, 2.070767, 10.251927], [2.053759, 0.002831, 10.166636], [2.053759, 2.065935, 8.191275], [-0.009345, 4.131419, 0.005463], [-0.007817, 6.160031, 2.067039], [2.053759, 4.131419, 2.068567], [2.053759, 6.160031, 0.005463], [-0.000833, 4.111955, 4.114587], [-0.003208, 6.160031, 6.162663], [2.053759, 4.115389, 6.162663], [2.053759, 6.160031, 4.118021], [-0.000833, 4.111955, 8.210739], [-0.007817, 6.160031, 10.258287], [2.053759, 4.131419, 10.256759], [2.053759, 6.160031, 8.207305], [-0.009345, 8.188643, 0.005463], [-0.014177, 10.249295, 2.073399], [2.053759, 8.188643, 2.068567], [2.053759, 10.164004, 0.005463], [-0.000833, 8.208107, 4.114587], [-0.007817, 10.255655, 6.162663], [2.053759, 8.204673, 6.162663], [2.053759, 10.254127, 4.134051], [-0.000833, 8.208107, 8.210739], [-0.014177, 10.249295, 10.251927], [2.053759, 8.188643, 10.256759], [2.053759, 10.254127, 8.191275], [4.206986, 0.002831, 0.005463], [4.121695, 2.070767, 2.073399], [6.182347, 0.002831, 2.068567], [6.182347, 2.065935, 0.005463], [4.116863, 0.002831, 4.134051], [4.115335, 2.064407, 6.162663], [6.166317, 0.002831, 6.162663], [6.162883, 2.057423, 4.114587], [4.116863, 0.002831, 8.191275], [4.121695, 2.070767, 10.251927], [6.182347, 0.002831, 10.256759], [6.162883, 2.057423, 8.210739], [4.116863, 4.131419, 0.005463], [4.115335, 6.160031, 2.067039], [6.162883, 4.111955, 2.060055], [6.166317, 6.160031, 0.005463], [4.108351, 4.111955, 4.114587], [4.110725, 6.160031, 6.162663], [6.161437, 4.110509, 6.162663], [6.161437, 6.160031, 4.113141], [4.108351, 4.111955, 8.210739], [4.115335, 6.160031, 10.258287], [6.162883, 4.111955, 10.265271], [6.161437, 6.160031, 8.212185], [4.116863, 8.188643, 0.005463], [4.121695, 10.249295, 2.073399], [6.162883, 8.208107, 2.060055], [6.182347, 10.254127, 0.005463], [4.108351, 8.208107, 4.114587], [4.115335, 10.255655, 6.162663], [6.161437, 8.209553, 6.162663], [6.162883, 10.262639, 4.114587], [4.108351, 8.208107, 8.210739], [4.121695, 10.249295, 10.251927], [6.162883, 8.208107, 10.265271], [6.162883, 10.262639, 8.210739], [8.210959, 0.002831, 0.005463], [8.210959, 2.064407, 2.067039], [10.239571, 0.002831, 2.068567], [10.239571, 2.065935, 0.005463], [8.210959, 0.002831, 4.118021], [8.210959, 2.059798, 6.162663], [10.255601, 0.002831, 6.162663], [10.259035, 2.057423, 4.114587], [8.210959, 0.002831, 8.207305], [8.210959, 2.064407, 10.258287], [10.239571, 0.002831, 10.256759], [10.259035, 2.057423, 8.210739], [8.210959, 4.115389, 0.005463], [8.210959, 6.160031, 2.06243], [10.259035, 4.111955, 2.060055], [10.255601, 6.160031, 0.005463], [8.210959, 4.110509, 4.113141], [8.210959, 6.160031, 6.162663], [10.260481, 4.110509, 6.162663], [10.260481, 6.160031, 4.113141], [8.210959, 4.110509, 8.212185], [8.210959, 6.160031, 10.262897], [10.259035, 4.111955, 10.265271], [10.260481, 6.160031, 8.212185], [8.210959, 8.204673, 0.005463], [8.210959, 10.255655, 2.067039], [10.259035, 8.208107, 2.060055], [10.239571, 10.254127, 0.005463], [8.210959, 8.209553, 4.113141], [8.210959, 10.260265, 6.162663], [10.260481, 8.209553, 6.162663], [10.259035, 10.262639, 4.114587], [8.210959, 8.209553, 8.212185], [8.210959, 10.255655, 10.258287], [10.259035, 8.208107, 10.265271], [10.259035, 10.262639, 8.210739], [2.053759, 0.002831, 0.005463]]}, "relaxed_by_dft_angstrom": {"symbols": ["Ag", "Ag", "Ag", "Ag", "Ag", "Ag", "Ag", "Ag", "Ag", "Ag", "Ag", "Ag", "Ag", "Ag", "Ag", "Ag", "Ag", "Ag", "Ag", "Ag", "Ag", "Ag", "Ag", "Ag", "Ag", "Ag", "Ag", "Ag", "Ag", "Ag", "Ag", "Ag", "Ag", "Ag", "Ag", "Ag", "Ag", "Ag", "Ag", "Ag", "Ag", "Ag", "Ag", "Ag", "Ag", "Ag", "Ag", "Ag", "Ag", "Ag", "Ag", "Ag", "Ag", "Ag", "Ag", "Ag", "Ag", "Ag", "Ag", "Ag", "Ag", "Ag", "Ag", "Ag", "Ag", "Ag", "Ag", "Ag", "Ag", "Ag", "Ag", "Ag", "Ag", "Ag", "Ag", "Ag", "Ag", "Ag", "Ag", "Ag", "Ag", "Ag", "Ag", "Ag", "Ag", "Ag", "Ag", "Ag", "Ag", "Ag", "Ag", "Ag", "Ag", "Ag", "Ag", "Ag", "Ag", "Ag", "Ag", "Ag", "Ag", "Ag", "Ag", "Ag", "Ag", "Ag", "Ag", "Ag", "C"], "cell": [[12.3144, 0.0, 0.0], [0.0, 12.3144, 0.0], [0.0, 0.0, 12.3144]], "positions": [[-0.1231, 0.002831, 0.005463], [-0.014967, 2.071557, 2.074189], [2.053759, 0.002831, 2.182322], [2.053759, 2.17969, 0.005463], [-0.014197, 0.002831, 4.135816], [-0.009194, 2.065784, 6.162663], [2.053759, 0.002831, 6.162663], [2.053759, 2.070787, 4.135816], [-0.014197, 0.002831, 8.18951], [-0.014967, 2.071557, 10.251137], [2.053759, 0.002831, 10.143004], [2.053759, 2.070787, 8.18951], [-0.014197, 4.133184, 0.005463], [-0.009194, 6.160031, 2.068416], [2.053759, 4.133184, 2.073419], [2.053759, 6.160031, 0.005463], [-0.003432, 4.113166, 4.115798], [-0.00317, 6.160031, 6.162663], [2.053759, 4.116241, 6.162663], [2.053759, 6.160031, 4.118873], [-0.003432, 4.113166, 8.209528], [-0.009194, 6.160031, 10.25691], [2.053759, 4.133184, 10.251907], [2.053759, 6.160031, 8.206453], [-0.014197, 8.186878, 0.005463], [-0.014967, 10.248505, 2.074189], [2.053759, 8.186878, 2.073419], [2.053759, 10.140372, 0.005463], [-0.003432, 8.206896, 4.115798], [-0.009194, 10.254278, 6.162663], [2.053759, 8.203821, 6.162663], [2.053759, 10.249275, 4.135816], [-0.003432, 8.206896, 8.209528], [-0.014967, 10.248505, 10.251137], [2.053759, 8.186878, 10.251907], [2.053759, 10.249275, 8.18951], [4.230618, 0.002831, 0.005463], [4.122485, 2.071557, 2.074189], [6.184112, 0.002831, 2.073419], [6.184112, 2.070787, 0.005463], [4.121715, 0.002831, 4.135816], [4.116712, 2.065784, 6.162663], [6.167169, 0.002831, 6.162663], [6.164094, 2.060022, 4.115798], [4.121715, 0.002831, 8.18951], [4.122485, 2.071557, 10.251137], [6.184112, 0.002831, 10.251907], [6.164094, 2.060022, 8.209528], [4.121715, 4.133184, 0.005463], [4.116712, 6.160031, 2.068416], [6.164094, 4.113166, 2.062654], [6.167169, 6.160031, 0.005463], [4.11095, 4.113166, 4.115798], [4.110688, 6.160031, 6.162663], [6.163488, 4.11256, 6.162663], [6.163488, 6.160031, 4.115192], [4.11095, 4.113166, 8.209528], [4.116712, 6.160031, 10.25691], [6.164094, 4.113166, 10.262672], [6.163488, 6.160031, 8.210134], [4.121715, 8.186878, 0.005463], [4.122485, 10.248505, 2.074189], [6.164094, 8.206896, 2.062654], [6.184112, 10.249275, 0.005463], [4.11095, 8.206896, 4.115798], [4.116712, 10.254278, 6.162663], [6.163488, 8.207502, 6.162663], [6.164094, 10.26004, 4.115798], [4.11095, 8.206896, 8.209528], [4.122485, 10.248505, 10.251137], [6.164094, 8.206896, 10.262672], [6.164094, 10.26004, 8.209528], [8.210959, 0.002831, 0.005463], [8.210959, 2.065784, 2.068416], [10.237806, 0.002831, 2.073419], [10.237806, 2.070787, 0.005463], [8.210959, 0.002831, 4.118873], [8.210959, 2.05976, 6.162663], [10.254749, 0.002831, 6.162663], [10.257824, 2.060022, 4.115798], [8.210959, 0.002831, 8.206453], [8.210959, 2.065784, 10.25691], [10.237806, 0.002831, 10.251907], [10.257824, 2.060022, 8.209528], [8.210959, 4.116241, 0.005463], [8.210959, 6.160031, 2.062392], [10.257824, 4.113166, 2.062654], [10.254749, 6.160031, 0.005463], [8.210959, 4.11256, 4.115192], [8.210959, 6.160031, 6.162663], [10.25843, 4.11256, 6.162663], [10.25843, 6.160031, 4.115192], [8.210959, 4.11256, 8.210134], [8.210959, 6.160031, 10.262934], [10.257824, 4.113166, 10.262672], [10.25843, 6.160031, 8.210134], [8.210959, 8.203821, 0.005463], [8.210959, 10.254278, 2.068416], [10.257824, 8.206896, 2.062654], [10.237806, 10.249275, 0.005463], [8.210959, 8.207502, 4.115192], [8.210959, 10.260302, 6.162663], [10.25843, 8.207502, 6.162663], [10.257824, 10.26004, 4.115798], [8.210959, 8.207502, 8.210134], [8.210959, 10.254278, 10.25691], [10.257824, 8.206896, 10.262672], [10.257824, 10.26004, 8.209528], [2.053759, 0.002831, 0.005463]]}}, {"cell": "clean Σ5(210) tilt boundary", "dft_version": "0.2.0", "k_mesh": [4, 4, 2], "energy_eV": -669141.2362920506, "stress_GPa": [[1.3057, 0.0132, -0.051], [0.0132, 1.2014, -0.0034], [-0.051, -0.0034, -0.1308]], "total_site_moment_bohr_magnetons": 0.0, "start_made_by": "relaxation in the learned potential PET-OMat", "start_angstrom": {"symbols": ["Ag", "Ag", "Ag", "Ag", "Ag", "Ag", "Ag", "Ag", "Ag", "Ag", "Ag", "Ag", "Ag", "Ag", "Ag", "Ag", "Ag", "Ag", "Ag", "Ag", "Ag", "Ag", "Ag", "Ag", "Ag", "Ag", "Ag", "Ag", "Ag", "Ag", "Ag", "Ag", "Ag", "Ag", "Ag", "Ag", "Ag", "Ag", "Ag", "Ag", "Ag", "Ag", "Ag", "Ag", "Ag", "Ag", "Ag", "Ag", "Ag", "Ag", "Ag", "Ag", "Ag", "Ag", "Ag", "Ag", "Ag", "Ag", "Ag", "Ag", "Ag", "Ag", "Ag", "Ag", "Ag", "Ag", "Ag", "Ag", "Ag", "Ag", "Ag", "Ag", "Ag", "Ag", "Ag", "Ag", "Ag", "Ag", "Ag", "Ag", "Ag", "Ag", "Ag", "Ag", "Ag", "Ag", "Ag", "Ag"], "cell": [[8.2096, 0.0, 0.0], [0.0, 9.178612, 0.0], [-2.086607, -0.99435, 21.018016]], "positions": [[4.089024, 8.256293, 16.627989], [6.142003, 0.903099, 17.234686], [4.088238, 2.681106, 18.264628], [4.086568, -0.025591, 19.234458], [6.138613, 1.785437, 20.091038], [6.138216, -0.969937, 21.029287], [2.067226, 1.858345, 0.949521], [4.119271, 3.669373, 1.806101], [4.117601, 0.962676, 2.775931], [2.063837, 2.740683, 3.805873], [2.064415, -0.023205, 4.41257], [4.09485, 1.889257, 15.314004], [6.152598, 3.696164, 14.006377], [2.047159, 0.931087, 13.394127], [4.10083, 2.707846, 12.372194], [4.102263, 0.012988, 11.399989], [2.05052, 1.821891, 10.520279], [4.103576, 3.630794, 9.64057], [4.10501, 0.935936, 8.668365], [6.158681, 2.712695, 7.646432], [2.053241, -0.052382, 7.034182], [4.11099, 1.754525, 5.726555], [6.141424, 3.666987, 16.627989], [-0.015197, 5.492405, 17.234686], [6.140638, 7.270412, 18.264628], [6.138968, 4.563715, 19.234458], [-0.018587, 6.374743, 20.091038], [-0.018984, 3.619369, 21.029287], [4.119626, 6.447651, 0.949521], [6.171671, 8.258678, 1.806101], [6.170001, 5.551982, 2.775931], [4.116237, 7.329989, 3.805873], [4.116815, 4.566101, 4.41257], [6.14725, 6.478562, 15.314004], [-0.004602, 8.28547, 14.006377], [4.099559, 5.520393, 13.394127], [6.15323, 7.297152, 12.372194], [6.154663, 4.602294, 11.399989], [4.10292, 6.411197, 10.520279], [6.155976, 8.2201, 9.64057], [6.15741, 5.525242, 8.668365], [0.001481, 7.302001, 7.646432], [4.105641, 4.536924, 7.034182], [6.16339, 6.343831, 5.726555], [-0.015776, 8.256293, 16.627989], [2.037203, 0.903099, 17.234686], [-0.016562, 2.681106, 18.264628], [-0.018232, -0.025591, 19.234458], [2.033813, 1.785437, 20.091038], [2.033416, -0.969937, 21.029287], [6.172026, 1.858345, 0.949521], [0.014471, 3.669373, 1.806101], [0.012801, 0.962676, 2.775931], [6.168637, 2.740683, 3.805873], [6.169215, -0.023205, 4.41257], [-0.00995, 1.889257, 15.314004], [2.047798, 3.696164, 14.006377], [6.151959, 0.931087, 13.394127], [-0.00397, 2.707846, 12.372194], [-0.002537, 0.012988, 11.399989], [6.15532, 1.821891, 10.520279], [-0.001224, 3.630794, 9.64057], [0.00021, 0.935936, 8.668365], [2.053881, 2.712695, 7.646432], [6.158041, -0.052382, 7.034182], [0.00619, 1.754525, 5.726555], [2.036624, 3.666987, 16.627989], [4.089603, 5.492405, 17.234686], [2.035838, 7.270412, 18.264628], [2.034168, 4.563715, 19.234458], [4.086213, 6.374743, 20.091038], [4.085816, 3.619369, 21.029287], [0.014826, 6.447651, 0.949521], [2.066871, 8.258678, 1.806101], [2.065201, 5.551982, 2.775931], [0.011437, 7.329989, 3.805873], [0.012015, 4.566101, 4.41257], [2.04245, 6.478562, 15.314004], [4.100198, 8.28547, 14.006377], [-0.005241, 5.520393, 13.394127], [2.04843, 7.297152, 12.372194], [2.049863, 4.602294, 11.399989], [-0.00188, 6.411197, 10.520279], [2.051176, 8.2201, 9.64057], [2.05261, 5.525242, 8.668365], [4.106281, 7.302001, 7.646432], [0.000841, 4.536924, 7.034182], [2.05859, 6.343831, 5.726555]]}, "relaxed_by_dft_angstrom": {"symbols": ["Ag", "Ag", "Ag", "Ag", "Ag", "Ag", "Ag", "Ag", "Ag", "Ag", "Ag", "Ag", "Ag", "Ag", "Ag", "Ag", "Ag", "Ag", "Ag", "Ag", "Ag", "Ag", "Ag", "Ag", "Ag", "Ag", "Ag", "Ag", "Ag", "Ag", "Ag", "Ag", "Ag", "Ag", "Ag", "Ag", "Ag", "Ag", "Ag", "Ag", "Ag", "Ag", "Ag", "Ag", "Ag", "Ag", "Ag", "Ag", "Ag", "Ag", "Ag", "Ag", "Ag", "Ag", "Ag", "Ag", "Ag", "Ag", "Ag", "Ag", "Ag", "Ag", "Ag", "Ag", "Ag", "Ag", "Ag", "Ag", "Ag", "Ag", "Ag", "Ag", "Ag", "Ag", "Ag", "Ag", "Ag", "Ag", "Ag", "Ag", "Ag", "Ag", "Ag", "Ag", "Ag", "Ag", "Ag", "Ag"], "cell": [[8.2096, 0.0, 0.0], [0.0, 9.178612, 0.0], [-2.086607, -0.99435, 21.018016]], "positions": [[4.089024, 8.256293, 16.627989], [6.142003, 0.903099, 17.234686], [4.088238, 2.681106, 18.264628], [4.086568, -0.025591, 19.234458], [6.138613, 1.785437, 20.091038], [6.138216, -0.969937, 21.029287], [2.067226, 1.858345, 0.949521], [4.119271, 3.669373, 1.806101], [4.117601, 0.962676, 2.775931], [2.063837, 2.740683, 3.805873], [2.064415, -0.023205, 4.41257], [4.09485, 1.889257, 15.314004], [6.152598, 3.696164, 14.006377], [2.047159, 0.931087, 13.394127], [4.10083, 2.707846, 12.372194], [4.102263, 0.012988, 11.399989], [2.05052, 1.821891, 10.520279], [4.103576, 3.630794, 9.64057], [4.10501, 0.935936, 8.668365], [6.158681, 2.712695, 7.646432], [2.053241, -0.052382, 7.034182], [4.11099, 1.754525, 5.726555], [6.141424, 3.666987, 16.627989], [-0.015197, 5.492405, 17.234686], [6.140638, 7.270412, 18.264628], [6.138968, 4.563715, 19.234458], [-0.018587, 6.374743, 20.091038], [-0.018984, 3.619369, 21.029287], [4.119626, 6.447651, 0.949521], [6.171671, 8.258679, 1.806101], [6.170001, 5.551982, 2.775931], [4.116237, 7.329989, 3.805873], [4.116815, 4.566101, 4.41257], [6.14725, 6.478563, 15.314004], [-0.004602, 8.28547, 14.006377], [4.099559, 5.520393, 13.394127], [6.15323, 7.297152, 12.372194], [6.154663, 4.602294, 11.399989], [4.10292, 6.411197, 10.520279], [6.155976, 8.2201, 9.64057], [6.15741, 5.525242, 8.668365], [0.001481, 7.302001, 7.646432], [4.105641, 4.536924, 7.034182], [6.16339, 6.343831, 5.726555], [-0.015776, 8.256293, 16.627989], [2.037203, 0.903099, 17.234686], [-0.016562, 2.681106, 18.264628], [-0.018232, -0.025591, 19.234458], [2.033813, 1.785437, 20.091038], [2.033416, -0.969937, 21.029287], [6.172026, 1.858345, 0.949521], [0.014471, 3.669373, 1.806101], [0.012801, 0.962676, 2.775931], [6.168637, 2.740683, 3.805873], [6.169215, -0.023205, 4.41257], [-0.00995, 1.889257, 15.314004], [2.047798, 3.696164, 14.006377], [6.151959, 0.931087, 13.394127], [-0.00397, 2.707846, 12.372194], [-0.002537, 0.012988, 11.399989], [6.15532, 1.821891, 10.520279], [-0.001224, 3.630794, 9.64057], [0.00021, 0.935936, 8.668365], [2.053881, 2.712695, 7.646432], [6.158041, -0.052382, 7.034182], [0.00619, 1.754525, 5.726555], [2.036624, 3.666987, 16.627989], [4.089603, 5.492405, 17.234686], [2.035838, 7.270412, 18.264628], [2.034168, 4.563715, 19.234458], [4.086213, 6.374743, 20.091038], [4.085816, 3.619369, 21.029287], [0.014826, 6.447651, 0.949521], [2.066871, 8.258679, 1.806101], [2.065201, 5.551982, 2.775931], [0.011437, 7.329989, 3.805873], [0.012015, 4.566101, 4.41257], [2.04245, 6.478563, 15.314004], [4.100198, 8.28547, 14.006377], [-0.005241, 5.520393, 13.394127], [2.04843, 7.297152, 12.372194], [2.049863, 4.602294, 11.399989], [-0.00188, 6.411197, 10.520279], [2.051176, 8.2201, 9.64057], [2.05261, 5.525242, 8.668365], [4.106281, 7.302001, 7.646432], [0.000841, 4.536924, 7.034182], [2.05859, 6.343831, 5.726555]]}}, {"cell": "Σ5(210) tilt boundary with one C", "site": "interstitial, 6 neighbours at 2.22–2.24 Å and the next at 3.69", "energy_from_the_grain_eV": -0.491, "k_mesh": [4, 4, 2], "energy_eV": -669389.2452454296, "stress_GPa": [[0.8695, 0.0123, -0.0465], [0.0123, 0.6836, -0.0025], [-0.0465, -0.0025, -0.4584]], "total_site_moment_bohr_magnetons": 0.0, "start_made_by": "relaxation in the learned potential PET-OMat", "start_angstrom": {"symbols": ["Ag", "Ag", "Ag", "Ag", "Ag", "Ag", "Ag", "Ag", "Ag", "Ag", "Ag", "Ag", "Ag", "Ag", "Ag", "Ag", "Ag", "Ag", "Ag", "Ag", "Ag", "Ag", "Ag", "Ag", "Ag", "Ag", "Ag", "Ag", "Ag", "Ag", "Ag", "Ag", "Ag", "Ag", "Ag", "Ag", "Ag", "Ag", "Ag", "Ag", "Ag", "Ag", "Ag", "Ag", "Ag", "Ag", "Ag", "Ag", "Ag", "Ag", "Ag", "Ag", "Ag", "Ag", "Ag", "Ag", "Ag", "Ag", "Ag", "Ag", "Ag", "Ag", "Ag", "Ag", "Ag", "Ag", "Ag", "Ag", "Ag", "Ag", "Ag", "Ag", "Ag", "Ag", "Ag", "Ag", "Ag", "Ag", "Ag", "Ag", "Ag", "Ag", "Ag", "Ag", "Ag", "Ag", "Ag", "Ag", "C"], "cell": [[8.2096, 0.0, 0.0], [0.0, 9.178612, 0.0], [-2.086607, -0.99435, 21.018016]], "positions": [[4.100459, 8.23154, 16.650906], [6.154605, 0.877567, 17.248272], [4.100421, 2.658242, 18.284194], [4.100113, -0.04306, 19.248369], [6.153448, 1.769102, 20.103334], [6.151621, -0.985241, 21.030615], [2.079521, 1.849854, 0.959133], [4.113386, 3.666247, 1.819947], [4.132001, 0.941032, 2.751102], [2.077129, 2.760553, 3.837539], [2.081791, -0.092015, 4.402514], [4.105868, 1.880288, 15.340692], [6.1649, 3.70083, 14.0346], [2.059597, 0.937464, 13.42581], [4.111902, 2.717055, 12.404686], [4.112357, 0.025794, 11.441799], [2.06224, 1.838737, 10.555059], [4.098607, 3.654033, 9.674866], [4.114966, 0.940714, 8.734123], [6.168708, 2.742706, 7.742605], [2.062138, -0.09276, 7.086502], [4.25823, 1.823305, 5.749657], [6.152667, 3.639543, 16.650927], [-0.003445, 5.465295, 17.243582], [6.152448, 7.246753, 18.277718], [6.151531, 4.543732, 19.247827], [-0.005649, 6.355884, 20.094089], [-0.006055, 3.611377, 21.041066], [4.134752, 6.435565, 0.94769], [6.184572, 8.251048, 1.814948], [6.183757, 5.537733, 2.762451], [4.149194, 7.314655, 3.785564], [4.154428, 4.590647, 4.432215], [6.15832, 6.469285, 15.33748], [0.006682, 8.292372, 14.036799], [4.112908, 5.525959, 13.426534], [6.166133, 7.30715, 12.406245], [6.166668, 4.610691, 11.437858], [4.117393, 6.425484, 10.568307], [6.167974, 8.239771, 9.677777], [6.168798, 5.540165, 8.729119], [-0.005247, 7.313079, 7.707252], [4.142968, 4.589762, 7.063112], [6.174743, 6.378303, 5.749528], [-0.003848, 8.230637, 16.651599], [2.048251, 0.877659, 17.249747], [-0.00414, 2.659514, 18.285482], [-0.005307, -0.04397, 19.249556], [2.045478, 1.768909, 20.103569], [2.045952, -0.985339, 21.03023], [6.185317, 1.854564, 0.950687], [0.045444, 3.665744, 1.820735], [0.025524, 0.940466, 2.75394], [6.182513, 2.746724, 3.755696], [6.18041, -0.013267, 4.429266], [0.00316, 1.882435, 15.340709], [2.061213, 3.703682, 14.032814], [6.164533, 0.938697, 13.424415], [0.010646, 2.717825, 12.405674], [0.011092, 0.026234, 11.442594], [6.167416, 1.842789, 10.564614], [0.027707, 3.6539, 9.675044], [0.011792, 0.941765, 8.734835], [2.065923, 2.761889, 7.655417], [6.168478, -0.019031, 7.063671], [-0.116156, 1.821018, 5.752571], [2.048758, 3.639696, 16.649822], [4.101623, 5.465827, 17.249017], [2.0486, 7.246835, 18.278672], [2.048104, 4.543813, 19.247514], [4.099551, 6.358078, 20.100393], [4.098923, 3.600694, 21.039621], [0.02514, 6.435665, 0.948367], [2.079092, 8.232477, 1.802419], [2.078129, 5.546643, 2.796849], [0.005556, 7.317498, 3.788931], [0.001315, 4.592257, 4.432581], [2.055892, 6.470198, 15.339855], [4.114605, 8.29233, 14.036082], [0.006511, 5.525715, 13.428684], [2.060956, 7.30402, 12.413304], [2.062193, 4.620447, 11.433988], [0.007177, 6.42526, 10.569367], [2.06226, 8.218903, 9.687036], [2.063208, 5.544032, 8.694545], [4.133514, 7.314913, 7.70792], [-0.0154, 4.586851, 7.063295], [2.070685, 6.351983, 5.749198], [2.070566, 1.637427, 5.745795]]}, "relaxed_by_dft_angstrom": {"symbols": ["Ag", "Ag", "Ag", "Ag", "Ag", "Ag", "Ag", "Ag", "Ag", "Ag", "Ag", "Ag", "Ag", "Ag", "Ag", "Ag", "Ag", "Ag", "Ag", "Ag", "Ag", "Ag", "Ag", "Ag", "Ag", "Ag", "Ag", "Ag", "Ag", "Ag", "Ag", "Ag", "Ag", "Ag", "Ag", "Ag", "Ag", "Ag", "Ag", "Ag", "Ag", "Ag", "Ag", "Ag", "Ag", "Ag", "Ag", "Ag", "Ag", "Ag", "Ag", "Ag", "Ag", "Ag", "Ag", "Ag", "Ag", "Ag", "Ag", "Ag", "Ag", "Ag", "Ag", "Ag", "Ag", "Ag", "Ag", "Ag", "Ag", "Ag", "Ag", "Ag", "Ag", "Ag", "Ag", "Ag", "Ag", "Ag", "Ag", "Ag", "Ag", "Ag", "Ag", "Ag", "Ag", "Ag", "Ag", "Ag", "C"], "cell": [[8.2096, 0.0, 0.0], [0.0, 9.178612, 0.0], [-2.086607, -0.99435, 21.018016]], "positions": [[4.101734, 8.220858, 16.646524], [6.154407, 0.866576, 17.237273], [4.099456, 2.65326, 18.279456], [4.09895, -0.044761, 19.241847], [6.152011, 1.771288, 20.093142], [6.151233, -0.983033, 21.021131], [2.07986, 1.851498, 0.951004], [4.114763, 3.66696, 1.813271], [4.131501, 0.943581, 2.750166], [2.074412, 2.774359, 3.798919], [2.078833, -0.09686, 4.401719], [4.104256, 1.866008, 15.341285], [6.167542, 3.696897, 14.039091], [2.058897, 0.93302, 13.435225], [4.113967, 2.718255, 12.414377], [4.113606, 0.028209, 11.44285], [2.061948, 1.836991, 10.566046], [4.099413, 3.651176, 9.679654], [4.116267, 0.938373, 8.736508], [6.169415, 2.752812, 7.750958], [2.063961, -0.099453, 7.089954], [4.291073, 1.851077, 5.746717], [6.154941, 3.630806, 16.648478], [-0.003113, 5.455723, 17.23327], [6.152356, 7.239729, 18.27104], [6.150086, 4.541178, 19.246098], [-0.005309, 6.355958, 20.090402], [-0.006043, 3.615124, 21.039778], [4.134484, 6.440206, 0.946298], [6.184718, 8.25263, 1.814045], [6.183439, 5.539782, 2.766227], [4.146954, 7.320643, 3.79043], [4.146092, 4.593581, 4.431593], [6.15701, 6.459354, 15.340816], [0.009442, 8.29056, 14.042404], [4.11453, 5.520198, 13.444886], [6.166018, 7.308483, 12.411721], [6.166742, 4.614324, 11.437229], [4.115595, 6.425964, 10.577199], [6.167464, 8.235156, 9.680324], [6.168185, 5.539034, 8.726427], [-0.003304, 7.31669, 7.70683], [4.135112, 4.588773, 7.061215], [6.17556, 6.369155, 5.749594], [-0.004145, 8.223264, 16.648959], [2.048666, 0.865803, 17.235425], [-0.00284, 2.652871, 18.282243], [-0.004636, -0.046548, 19.245945], [2.046322, 1.769042, 20.093066], [2.046081, -0.983385, 21.025265], [6.184501, 1.855813, 0.945089], [0.044395, 3.668927, 1.813937], [0.025297, 0.942062, 2.749639], [6.182999, 2.759883, 3.744107], [6.181366, -0.012953, 4.427781], [0.003793, 1.865873, 15.342142], [2.059906, 3.696849, 14.036545], [6.166458, 0.933571, 13.438679], [0.008861, 2.718501, 12.41193], [0.009951, 0.026801, 11.445211], [6.167287, 1.840876, 10.57232], [0.026121, 3.65165, 9.680268], [0.010027, 0.937998, 8.738915], [2.064035, 2.772628, 7.698419], [6.168775, -0.024673, 7.066047], [-0.148062, 1.846362, 5.75765], [2.047863, 3.632147, 16.646996], [4.101793, 5.454102, 17.238638], [2.048867, 7.241821, 18.271099], [2.048357, 4.542364, 19.244665], [4.098986, 6.360159, 20.094664], [4.097635, 3.606918, 21.038753], [0.025314, 6.441437, 0.94574], [2.079735, 8.24261, 1.796118], [2.077365, 5.557376, 2.792663], [0.007304, 7.321776, 3.788706], [0.00678, 4.594734, 4.433987], [2.055573, 6.456433, 15.34336], [4.1134, 8.29206, 14.039223], [0.006856, 5.521138, 13.444173], [2.061007, 7.300926, 12.416473], [2.061999, 4.619211, 11.43325], [0.008574, 6.42701, 10.577462], [2.062679, 8.223715, 9.695754], [2.063536, 5.550947, 8.702471], [4.132921, 7.316566, 7.7068], [-0.006374, 4.589314, 7.06217], [2.071455, 6.358959, 5.748069], [2.07266, 1.66756, 5.746295]]}}, {"cell": "Σ5(210) tilt boundary with one C", "site": "interstitial, 7 neighbours at 2.32–2.44 Å and the next at 3.26", "energy_from_the_grain_eV": -0.373, "k_mesh": [4, 4, 2], "energy_eV": -669389.1316360447, "stress_GPa": [[1.1781, 0.0022, -0.0496], [0.0022, 1.0059, -0.0286], [-0.0496, -0.0286, -0.1323]], "total_site_moment_bohr_magnetons": 0.0, "start_made_by": "relaxation in the learned potential PET-OMat", "start_angstrom": {"symbols": ["Ag", "Ag", "Ag", "Ag", "Ag", "Ag", "Ag", "Ag", "Ag", "Ag", "Ag", "Ag", "Ag", "Ag", "Ag", "Ag", "Ag", "Ag", "Ag", "Ag", "Ag", "Ag", "Ag", "Ag", "Ag", "Ag", "Ag", "Ag", "Ag", "Ag", "Ag", "Ag", "Ag", "Ag", "Ag", "Ag", "Ag", "Ag", "Ag", "Ag", "Ag", "Ag", "Ag", "Ag", "Ag", "Ag", "Ag", "Ag", "Ag", "Ag", "Ag", "Ag", "Ag", "Ag", "Ag", "Ag", "Ag", "Ag", "Ag", "Ag", "Ag", "Ag", "Ag", "Ag", "Ag", "Ag", "Ag", "Ag", "Ag", "Ag", "Ag", "Ag", "Ag", "Ag", "Ag", "Ag", "Ag", "Ag", "Ag", "Ag", "Ag", "Ag", "Ag", "Ag", "Ag", "Ag", "Ag", "Ag", "C"], "cell": [[8.2096, 0.0, 0.0], [0.0, 9.178612, 0.0], [-2.086607, -0.99435, 21.018016]], "positions": [[4.039834, 8.233265, 16.655185], [6.143961, 0.876917, 17.242], [4.078205, 2.66944, 18.278197], [4.093195, -0.028151, 19.255886], [6.142376, 1.78751, 20.102295], [6.141134, -0.967444, 21.058247], [2.068885, 1.860435, 0.966003], [4.121337, 3.667844, 1.813025], [4.121874, 0.969472, 2.798332], [2.065811, 2.743981, 3.822744], [2.069386, -0.018238, 4.430315], [4.161789, 1.998584, 15.330859], [6.149118, 3.685767, 14.017404], [2.045149, 0.958961, 13.551645], [4.088635, 2.69222, 12.392076], [4.100728, 0.002508, 11.419568], [2.046866, 1.802672, 10.574265], [4.101952, 3.618066, 9.654112], [4.098286, 0.926922, 8.692442], [6.153784, 2.704738, 7.667879], [2.047574, -0.053581, 7.04793], [4.108215, 1.755045, 5.747894], [6.142989, 3.663238, 16.654098], [-0.03608, 5.483028, 17.296182], [6.142472, 7.298271, 18.25333], [6.142479, 4.563503, 19.260566], [-0.028858, 6.377103, 20.120017], [-0.01721, 3.614591, 21.047217], [4.122192, 6.449446, 0.972137], [6.175101, 8.260225, 1.833855], [6.174342, 5.551775, 2.790786], [4.119646, 7.331736, 3.824912], [4.119321, 4.566171, 4.424076], [6.146448, 6.480292, 15.333798], [0.040449, 8.259387, 14.022146], [4.119658, 5.504761, 13.371343], [6.150517, 7.319234, 12.422425], [6.150902, 4.597025, 11.408697], [4.112797, 6.406908, 10.530127], [6.152526, 8.213118, 9.654127], [6.152504, 5.52129, 8.681437], [-0.001783, 7.295189, 7.654486], [4.10085, 4.529026, 7.048106], [6.161356, 6.337158, 5.740584], [0.036142, 8.233461, 16.654432], [2.037965, 0.939263, 17.108018], [-0.001206, 2.670064, 18.277466], [-0.018041, -0.02813, 19.255853], [2.036861, 1.77244, 20.077476], [2.036395, -0.961899, 21.067092], [6.175247, 1.861336, 0.9652], [0.017326, 3.669628, 1.824043], [0.015141, 0.966841, 2.79905], [6.172465, 2.744672, 3.823488], [6.17122, -0.017568, 4.435085], [-0.079556, 1.999459, 15.331183], [2.044294, 3.741267, 14.020163], [6.149063, 0.898966, 13.423498], [0.002305, 2.691629, 12.392484], [-0.007717, 0.00248, 11.419207], [6.151637, 1.815079, 10.544063], [-0.006804, 3.617574, 9.655671], [-0.002105, 0.92691, 8.692257], [2.05003, 2.705029, 7.679192], [6.153231, -0.055665, 7.054279], [0.006511, 1.755612, 5.748613], [2.039143, 3.723749, 16.642877], [4.113673, 5.482914, 17.298931], [2.037689, 7.243434, 18.358665], [2.03797, 4.548284, 19.272277], [4.103351, 6.377618, 20.121356], [4.090527, 3.614617, 21.047141], [0.017388, 6.449408, 0.970453], [2.068332, 8.259774, 1.831741], [2.067322, 5.552679, 2.790836], [0.01394, 7.333524, 3.829715], [0.015796, 4.56966, 4.429518], [2.041647, 6.392013, 15.332739], [4.049935, 8.258221, 14.022442], [-0.031299, 5.505026, 13.372414], [2.045655, 7.262036, 12.322075], [2.046513, 4.581273, 11.395637], [-0.018482, 6.406094, 10.529625], [2.047263, 8.217192, 9.64369], [2.048762, 5.519546, 8.681141], [4.100819, 7.296272, 7.655218], [-0.004121, 4.528002, 7.05143], [2.05877, 6.337741, 5.740888], [2.045724, 8.646951, 15.3248]]}, "relaxed_by_dft_angstrom": {"symbols": ["Ag", "Ag", "Ag", "Ag", "Ag", "Ag", "Ag", "Ag", "Ag", "Ag", "Ag", "Ag", "Ag", "Ag", "Ag", "Ag", "Ag", "Ag", "Ag", "Ag", "Ag", "Ag", "Ag", "Ag", "Ag", "Ag", "Ag", "Ag", "Ag", "Ag", "Ag", "Ag", "Ag", "Ag", "Ag", "Ag", "Ag", "Ag", "Ag", "Ag", "Ag", "Ag", "Ag", "Ag", "Ag", "Ag", "Ag", "Ag", "Ag", "Ag", "Ag", "Ag", "Ag", "Ag", "Ag", "Ag", "Ag", "Ag", "Ag", "Ag", "Ag", "Ag", "Ag", "Ag", "Ag", "Ag", "Ag", "Ag", "Ag", "Ag", "Ag", "Ag", "Ag", "Ag", "Ag", "Ag", "Ag", "Ag", "Ag", "Ag", "Ag", "Ag", "Ag", "Ag", "Ag", "Ag", "Ag", "Ag", "C"], "cell": [[8.2096, 0.0, 0.0], [0.0, 9.178612, 0.0], [-2.086607, -0.99435, 21.018016]], "positions": [[4.037034, 8.230232, 16.652936], [6.143885, 0.869144, 17.22973], [4.084035, 2.668573, 18.282058], [4.087866, -0.034279, 19.25478], [6.141859, 1.783349, 20.103694], [6.139885, -0.969339, 21.054035], [2.067957, 1.860501, 0.971209], [4.120965, 3.669445, 1.815843], [4.119723, 0.975216, 2.804654], [2.065663, 2.750588, 3.839176], [2.066818, -0.016596, 4.430914], [4.150377, 1.979969, 15.329555], [6.148934, 3.681759, 14.021102], [2.043077, 0.958136, 13.50211], [4.093279, 2.689993, 12.388071], [4.095939, -0.000573, 11.416765], [2.047454, 1.803314, 10.563766], [4.100686, 3.619132, 9.654011], [4.100967, 0.927809, 8.688934], [6.155265, 2.711442, 7.653646], [2.052198, -0.048187, 7.043918], [4.110057, 1.763383, 5.746005], [6.143773, 3.655987, 16.650084], [-0.033498, 5.477779, 17.281968], [6.142244, 7.295331, 18.242984], [6.141207, 4.560932, 19.260252], [-0.03177, 6.373799, 20.114026], [-0.017663, 3.61618, 21.052487], [4.121794, 6.451892, 0.971578], [6.174998, 8.262015, 1.832662], [6.172768, 5.558666, 2.797043], [4.118405, 7.341664, 3.834825], [4.118291, 4.573612, 4.426642], [6.144018, 6.467618, 15.332442], [0.034449, 8.256842, 14.02253], [4.118413, 5.502275, 13.38222], [6.150508, 7.317924, 12.422019], [6.152134, 4.598885, 11.407348], [4.110116, 6.404264, 10.532052], [6.152071, 8.211166, 9.657782], [6.151668, 5.523496, 8.6756], [-0.00068, 7.305187, 7.645914], [4.100467, 4.533341, 7.044618], [6.160063, 6.352271, 5.741235], [0.038807, 8.230601, 16.653173], [2.038511, 0.942982, 17.170925], [-0.00755, 2.668822, 18.280655], [-0.01406, -0.03505, 19.256814], [2.036053, 1.771763, 20.084281], [2.036523, -0.961655, 21.068227], [6.175037, 1.860132, 0.971684], [0.017207, 3.669306, 1.827324], [0.015457, 0.970795, 2.803776], [6.171349, 2.75279, 3.837198], [6.171564, -0.011385, 4.43651], [-0.065873, 1.983718, 15.330599], [2.046577, 3.729081, 14.023151], [6.151189, 0.897941, 13.431537], [-0.001715, 2.692852, 12.386636], [-0.002361, 0.000338, 11.416684], [6.151642, 1.812082, 10.53942], [-0.005167, 3.61828, 9.653093], [-0.002985, 0.928067, 8.686251], [2.050432, 2.711495, 7.667942], [6.151403, -0.051902, 7.050733], [0.007326, 1.762411, 5.745725], [2.039198, 3.708874, 16.642974], [4.111334, 5.477497, 17.285818], [2.037874, 7.233625, 18.358848], [2.037055, 4.545358, 19.271236], [4.105092, 6.3741, 20.116493], [4.089183, 3.613866, 21.053084], [0.01664, 6.44925, 0.977115], [2.0678, 8.262978, 1.827486], [2.068041, 5.560304, 2.796731], [0.013483, 7.343022, 3.837414], [0.015825, 4.577466, 4.430685], [2.044467, 6.35197, 15.328029], [4.057101, 8.259523, 14.021563], [-0.027543, 5.500959, 13.380271], [2.046634, 7.260824, 12.323721], [2.046263, 4.582918, 11.397677], [-0.016086, 6.404237, 10.528945], [2.048998, 8.216841, 9.64371], [2.050185, 5.523068, 8.679446], [4.101043, 7.303001, 7.648145], [-0.002806, 4.536333, 7.047288], [2.061211, 6.352383, 5.743126], [2.039374, 8.667889, 15.338814]]}}, {"cell": "Σ5(210) tilt boundary with one C", "site": "interstitial, 6 neighbours at 2.16–2.34 Å and the next at 3.41", "energy_from_the_grain_eV": -0.279, "k_mesh": [4, 4, 2], "energy_eV": -669389.032490059, "stress_GPa": [[0.7351, 0.0099, -0.0431], [0.0099, 0.5335, 0.0482], [-0.0431, 0.0482, -0.4626]], "total_site_moment_bohr_magnetons": 0.0, "start_made_by": "relaxation in the learned potential PET-OMat", "start_angstrom": {"symbols": ["Ag", "Ag", "Ag", "Ag", "Ag", "Ag", "Ag", "Ag", "Ag", "Ag", "Ag", "Ag", "Ag", "Ag", "Ag", "Ag", "Ag", "Ag", "Ag", "Ag", "Ag", "Ag", "Ag", "Ag", "Ag", "Ag", "Ag", "Ag", "Ag", "Ag", "Ag", "Ag", "Ag", "Ag", "Ag", "Ag", "Ag", "Ag", "Ag", "Ag", "Ag", "Ag", "Ag", "Ag", "Ag", "Ag", "Ag", "Ag", "Ag", "Ag", "Ag", "Ag", "Ag", "Ag", "Ag", "Ag", "Ag", "Ag", "Ag", "Ag", "Ag", "Ag", "Ag", "Ag", "Ag", "Ag", "Ag", "Ag", "Ag", "Ag", "Ag", "Ag", "Ag", "Ag", "Ag", "Ag", "Ag", "Ag", "Ag", "Ag", "Ag", "Ag", "Ag", "Ag", "Ag", "Ag", "Ag", "Ag", "C"], "cell": [[8.2096, 0.0, 0.0], [0.0, 9.178612, 0.0], [-2.086607, -0.99435, 21.018016]], "positions": [[4.088243, 8.186536, 16.615313], [6.034043, 0.889856, 17.216687], [4.087172, 2.693466, 18.315243], [4.086562, -0.036355, 19.238496], [6.128189, 1.791748, 20.134202], [6.146932, -0.965419, 21.045565], [2.067219, 1.865076, 0.95887], [4.117568, 3.681599, 1.829306], [4.119165, 0.979973, 2.786691], [2.064472, 2.761709, 3.81623], [2.066093, 0.002067, 4.418409], [4.094803, 1.889378, 15.279182], [6.140297, 3.690488, 13.995602], [2.057567, 0.927805, 13.348146], [4.102391, 2.712679, 12.349389], [4.103376, 0.015169, 11.387687], [2.050669, 1.831516, 10.50031], [4.104691, 3.638355, 9.634648], [4.104552, 0.944935, 8.662495], [6.157213, 2.725687, 7.635768], [2.051085, -0.042609, 7.035758], [4.111424, 1.767752, 5.730062], [6.101892, 3.674468, 16.631223], [-0.016178, 5.434584, 17.26355], [6.128236, 7.240395, 18.290615], [6.134324, 4.571551, 19.271784], [-0.018039, 6.385231, 20.113828], [-0.01902, 3.650046, 21.074938], [4.124068, 6.463685, 0.983397], [6.171977, 8.274698, 1.828997], [6.171321, 5.571799, 2.800071], [4.117323, 7.352283, 3.834119], [4.118269, 4.584788, 4.425698], [6.140822, 6.41988, 15.308873], [-0.00246, 8.285391, 13.976901], [4.10079, 5.519334, 13.384902], [6.153372, 7.291784, 12.368314], [6.155629, 4.608559, 11.39186], [4.104143, 6.416918, 10.515023], [6.158089, 8.225742, 9.63914], [6.158592, 5.535974, 8.668795], [0.00151, 7.312877, 7.65461], [4.104929, 4.552889, 7.041415], [6.165211, 6.359749, 5.73733], [-0.013851, 8.08509, 16.597421], [2.144653, 0.890328, 17.210572], [-0.016852, 2.762464, 18.351826], [-0.016964, -0.025961, 19.223228], [2.044985, 1.791839, 20.1337], [2.025889, -0.965492, 21.046841], [6.172473, 1.86065, 0.960459], [0.01685, 3.681528, 1.830141], [0.013226, 0.979395, 2.787041], [6.17001, 2.762218, 3.813055], [6.169965, 0.003164, 4.422874], [-0.00707, 1.950163, 15.213063], [2.062202, 3.691035, 13.995662], [6.144865, 0.927706, 13.349053], [-0.002666, 2.716607, 12.369333], [-0.001218, 0.02272, 11.384525], [6.157247, 1.831169, 10.50045], [-0.000467, 3.637615, 9.642083], [0.000987, 0.949643, 8.662084], [2.05518, 2.725498, 7.635462], [6.159439, -0.042281, 7.039235], [0.007191, 1.76976, 5.730593], [2.073459, 3.675187, 16.631384], [4.088521, 5.474, 17.282192], [2.048901, 7.239948, 18.292242], [2.039876, 4.571632, 19.272208], [4.087311, 6.38509, 20.128174], [4.086303, 3.633467, 21.067047], [0.011253, 6.463774, 0.983431], [2.067149, 8.270437, 1.823523], [2.066411, 5.575674, 2.801699], [0.012401, 7.353022, 3.83347], [0.013291, 4.585616, 4.42615], [2.049392, 6.419363, 15.308628], [4.10154, 8.283304, 13.995354], [-0.004729, 5.512538, 13.411096], [2.051492, 7.291294, 12.367244], [2.051096, 4.608373, 11.391549], [-0.000905, 6.414481, 10.526765], [2.050813, 8.226074, 9.637621], [2.051612, 5.535937, 8.669351], [4.10584, 7.315024, 7.648387], [8.9e-05, 4.548543, 7.042788], [2.057638, 6.357308, 5.739033], [-0.016199, 0.964428, 17.151638]]}, "relaxed_by_dft_angstrom": {"symbols": ["Ag", "Ag", "Ag", "Ag", "Ag", "Ag", "Ag", "Ag", "Ag", "Ag", "Ag", "Ag", "Ag", "Ag", "Ag", "Ag", "Ag", "Ag", "Ag", "Ag", "Ag", "Ag", "Ag", "Ag", "Ag", "Ag", "Ag", "Ag", "Ag", "Ag", "Ag", "Ag", "Ag", "Ag", "Ag", "Ag", "Ag", "Ag", "Ag", "Ag", "Ag", "Ag", "Ag", "Ag", "Ag", "Ag", "Ag", "Ag", "Ag", "Ag", "Ag", "Ag", "Ag", "Ag", "Ag", "Ag", "Ag", "Ag", "Ag", "Ag", "Ag", "Ag", "Ag", "Ag", "Ag", "Ag", "Ag", "Ag", "Ag", "Ag", "Ag", "Ag", "Ag", "Ag", "Ag", "Ag", "Ag", "Ag", "Ag", "Ag", "Ag", "Ag", "Ag", "Ag", "Ag", "Ag", "Ag", "Ag", "C"], "cell": [[8.2096, 0.0, 0.0], [0.0, 9.178612, 0.0], [-2.086607, -0.99435, 21.018016]], "positions": [[4.087695, 8.147672, 16.617237], [6.005167, 0.872605, 17.205564], [4.089161, 2.698822, 18.312333], [4.087339, -0.043556, 19.239718], [6.12969, 1.782418, 20.13504], [6.147286, -0.969567, 21.049547], [2.06668, 1.863378, 0.966376], [4.119525, 3.676526, 1.834509], [4.120592, 0.981256, 2.792337], [2.064886, 2.770908, 3.825081], [2.064595, 0.014106, 4.419223], [4.09506, 1.908255, 15.26298], [6.142977, 3.695468, 13.997431], [2.060128, 0.924262, 13.340389], [4.101802, 2.715526, 12.348942], [4.102704, 0.016237, 11.38589], [2.051152, 1.832026, 10.49368], [4.10403, 3.637572, 9.633212], [4.103058, 0.947844, 8.655124], [6.159559, 2.732434, 7.621364], [2.049854, -0.038116, 7.030531], [4.109871, 1.784231, 5.726081], [6.128936, 3.657428, 16.633033], [-0.016983, 5.43298, 17.269665], [6.131159, 7.233759, 18.29369], [6.132762, 4.565428, 19.279303], [-0.018262, 6.376807, 20.119161], [-0.018836, 3.645994, 21.093502], [4.125688, 6.460059, 0.993145], [6.173326, 8.272615, 1.832788], [6.171117, 5.572943, 2.807494], [4.118171, 7.365319, 3.847025], [4.116413, 4.594896, 4.429209], [6.15147, 6.403528, 15.309173], [-0.001478, 8.288123, 13.980739], [4.101243, 5.51872, 13.393146], [6.154392, 7.290818, 12.36805], [6.155996, 4.609387, 11.384318], [4.10154, 6.416907, 10.513919], [6.157931, 8.227681, 9.642186], [6.15617, 5.541474, 8.660477], [0.001613, 7.320296, 7.649533], [4.104679, 4.554568, 7.036487], [6.166406, 6.370092, 5.738464], [-0.015424, 8.073911, 16.597237], [2.174548, 0.876707, 17.201608], [-0.016706, 2.776168, 18.386485], [-0.017175, -0.03647, 19.235113], [2.04418, 1.782353, 20.135826], [2.024615, -0.971156, 21.049184], [6.172849, 1.854511, 0.966006], [0.013997, 3.676575, 1.832107], [0.011216, 0.983138, 2.79396], [6.169714, 2.771796, 3.828422], [6.170433, 0.012791, 4.426269], [-0.007556, 1.95355, 15.164455], [2.060991, 3.693098, 14.00085], [6.144559, 0.925009, 13.340673], [-0.001729, 2.724082, 12.357747], [-0.000935, 0.025882, 11.386387], [6.156515, 1.831835, 10.49131], [0.000332, 3.638983, 9.636744], [0.001521, 0.949758, 8.659223], [2.052529, 2.731167, 7.621737], [6.15929, -0.037791, 7.037228], [0.008914, 1.784651, 5.730985], [2.048225, 3.661456, 16.635735], [4.090456, 5.446221, 17.264123], [2.045856, 7.232898, 18.294064], [2.041929, 4.565778, 19.280973], [4.086997, 6.381317, 20.125656], [4.085737, 3.626312, 21.070431], [0.008384, 6.460859, 0.993653], [2.066037, 8.26682, 1.828089], [2.065568, 5.579531, 2.808111], [0.012091, 7.364334, 3.849559], [0.014159, 4.591354, 4.42887], [2.03722, 6.404513, 15.311312], [4.102211, 8.283281, 13.999903], [-0.003165, 5.512448, 13.400477], [2.050587, 7.292759, 12.366972], [2.050448, 4.608399, 11.388914], [0.000412, 6.415325, 10.521788], [2.05037, 8.22998, 9.639039], [2.053224, 5.539939, 8.663154], [4.104599, 7.321102, 7.640244], [0.001346, 4.556344, 7.037707], [2.056317, 6.375515, 5.741585], [-0.014791, 0.986243, 17.132107]]}}, {"cell": "Σ5(210) tilt boundary with one C", "site": "in place of one Ag, 0.5 Å from site 1, with like sites only 2.62 Å apart, 6 neighbours at 2.24–2.35 Å and the next at 2.92", "energy_from_the_grain_eV": -0.274, "k_mesh": [4, 4, 2], "energy_eV": -661785.0269883611, "stress_GPa": [[1.8982, 0.0065, -0.0428], [0.0065, 1.9602, -0.1211], [-0.0428, -0.1211, 1.0569]], "total_site_moment_bohr_magnetons": 0.0, "start_made_by": "relaxation in the learned potential PET-OMat", "start_angstrom": {"symbols": ["Ag", "Ag", "Ag", "Ag", "Ag", "Ag", "Ag", "Ag", "Ag", "Ag", "Ag", "Ag", "Ag", "Ag", "Ag", "Ag", "Ag", "Ag", "Ag", "Ag", "Ag", "Ag", "Ag", "Ag", "Ag", "Ag", "Ag", "Ag", "Ag", "Ag", "Ag", "Ag", "Ag", "Ag", "Ag", "Ag", "Ag", "Ag", "Ag", "Ag", "Ag", "Ag", "Ag", "Ag", "Ag", "Ag", "Ag", "Ag", "Ag", "Ag", "Ag", "Ag", "Ag", "Ag", "Ag", "Ag", "Ag", "Ag", "Ag", "Ag", "Ag", "Ag", "Ag", "Ag", "Ag", "Ag", "Ag", "Ag", "Ag", "Ag", "Ag", "Ag", "Ag", "Ag", "Ag", "Ag", "Ag", "Ag", "C", "Ag", "Ag", "Ag", "Ag", "Ag", "Ag", "Ag", "Ag", "Ag"], "cell": [[8.2096, 0.0, 0.0], [0.0, 9.178612, 0.0], [-2.086607, -0.99435, 21.018016]], "positions": [[4.092694, 8.182186, 15.749143], [6.009014, 0.906606, 17.06007], [4.089856, 2.795939, 18.274517], [4.089484, 0.000721, 19.028677], [6.118772, 1.79309, 20.03876], [6.110125, -0.949526, 20.961422], [2.068179, 1.868868, 0.894985], [4.119052, 3.678475, 1.78653], [4.122718, 0.965912, 2.753143], [2.065034, 2.735475, 3.774103], [2.065386, -0.010894, 4.430387], [4.093434, 2.450065, 15.425342], [6.278247, 3.629858, 14.008514], [2.419785, 0.738966, 13.895614], [4.099094, 2.769078, 12.438277], [4.102612, 0.04863, 11.497967], [2.056375, 1.810497, 10.591784], [4.10215, 3.608282, 9.680374], [4.103275, 0.904388, 8.739732], [6.152319, 2.684643, 7.691611], [2.052454, -0.078443, 7.067141], [4.111341, 1.741981, 5.749045], [6.273154, 3.726621, 16.658177], [-0.013731, 5.583264, 17.427056], [6.009254, 7.341806, 18.103311], [6.134094, 4.629598, 19.249246], [-0.01627, 6.437304, 20.111131], [-0.017857, 3.641243, 21.011953], [4.122542, 6.478781, 0.961848], [6.172232, 8.280462, 1.80013], [6.173966, 5.562004, 2.791645], [4.11508, 7.334483, 3.821372], [4.113587, 4.558737, 4.419779], [6.40247, 6.370568, 15.343356], [-0.007869, 8.356889, 13.954237], [4.096518, 5.463706, 13.811085], [5.941523, 7.308943, 12.582677], [6.135135, 4.625287, 11.452061], [4.101453, 6.384703, 10.5423], [6.128368, 8.193051, 9.695563], [6.161199, 5.498436, 8.707009], [-0.00059, 7.276461, 7.704471], [4.103692, 4.510819, 7.055797], [6.168456, 6.328429, 5.749716], [-0.014372, 8.332218, 16.602148], [2.173548, 0.905178, 17.059244], [-0.015567, 2.617433, 18.28653], [-0.017084, -0.041888, 19.196218], [2.057309, 1.792264, 20.036995], [2.064693, -0.94955, 20.960917], [6.173123, 1.866782, 0.884508], [0.016989, 3.679483, 1.790431], [0.011201, 0.965139, 2.752289], [6.171215, 2.739339, 3.777821], [6.171301, -0.015405, 4.428005], [-0.009163, 1.816975, 15.289674], [1.91603, 3.631773, 14.009054], [5.771479, 0.736118, 13.902639], [-0.004927, 2.515098, 12.410115], [-0.003552, -0.059207, 11.37431], [6.147163, 1.810801, 10.592207], [-0.002497, 3.613717, 9.712658], [-0.001415, 0.920429, 8.711083], [2.056759, 2.683905, 7.689453], [6.154309, -0.077976, 7.065382], [0.004703, 1.742877, 5.74878], [1.908433, 3.725098, 16.658864], [4.090271, 5.512329, 17.023639], [2.17057, 7.342321, 18.103465], [2.042972, 4.62895, 19.249895], [4.087978, 6.412368, 20.047476], [4.087742, 3.654031, 21.037717], [0.014416, 6.479413, 0.960202], [2.06835, 8.294476, 1.803524], [2.065437, 5.561859, 2.774819], [0.015753, 7.334041, 3.818926], [0.019184, 4.556601, 4.429689], [1.785235, 6.370847, 15.344003], [4.095598, 8.34091, 13.537288], [-0.007991, 5.560708, 13.259187], [2.25366, 7.30946, 12.580541], [2.065842, 4.62474, 11.452112], [-0.002248, 6.425781, 10.578856], [2.076731, 8.193006, 9.696141], [2.045351, 5.497596, 8.706465], [4.104189, 7.272209, 7.67706], [-0.001877, 4.503401, 7.069414], [2.053598, 6.329256, 5.749064]]}, "relaxed_by_dft_angstrom": {"symbols": ["Ag", "Ag", "Ag", "Ag", "Ag", "Ag", "Ag", "Ag", "Ag", "Ag", "Ag", "Ag", "Ag", "Ag", "Ag", "Ag", "Ag", "Ag", "Ag", "Ag", "Ag", "Ag", "Ag", "Ag", "Ag", "Ag", "Ag", "Ag", "Ag", "Ag", "Ag", "Ag", "Ag", "Ag", "Ag", "Ag", "Ag", "Ag", "Ag", "Ag", "Ag", "Ag", "Ag", "Ag", "Ag", "Ag", "Ag", "Ag", "Ag", "Ag", "Ag", "Ag", "Ag", "Ag", "Ag", "Ag", "Ag", "Ag", "Ag", "Ag", "Ag", "Ag", "Ag", "Ag", "Ag", "Ag", "Ag", "Ag", "Ag", "Ag", "Ag", "Ag", "Ag", "Ag", "Ag", "Ag", "Ag", "Ag", "C", "Ag", "Ag", "Ag", "Ag", "Ag", "Ag", "Ag", "Ag", "Ag"], "cell": [[8.2096, 0.0, 0.0], [0.0, 9.178612, 0.0], [-2.086607, -0.99435, 21.018016]], "positions": [[4.091465, 8.181724, 15.798592], [6.000958, 0.901308, 17.060723], [4.089999, 2.795927, 18.268146], [4.089056, -0.003677, 19.030887], [6.118098, 1.787886, 20.033308], [6.110424, -0.951059, 20.969388], [2.067776, 1.867478, 0.900901], [4.120849, 3.680385, 1.785666], [4.122286, 0.96882, 2.752483], [2.065392, 2.746782, 3.77389], [2.068241, -0.001941, 4.434292], [4.092835, 2.42711, 15.413296], [6.28108, 3.62916, 14.007314], [2.383795, 0.741224, 13.894149], [4.09864, 2.767491, 12.439553], [4.100298, 0.054452, 11.492585], [2.056094, 1.803338, 10.592217], [4.100488, 3.605257, 9.679138], [4.103318, 0.90469, 8.7326], [6.150669, 2.690238, 7.686408], [2.050413, -0.073699, 7.065663], [4.11494, 1.761764, 5.744809], [6.264927, 3.729449, 16.652255], [-0.014085, 5.578108, 17.414825], [6.008158, 7.338397, 18.102976], [6.137524, 4.624519, 19.250512], [-0.016046, 6.436191, 20.106527], [-0.016911, 3.633757, 21.012976], [4.120523, 6.477043, 0.966296], [6.16979, 8.282611, 1.803457], [6.174418, 5.568778, 2.792409], [4.117137, 7.343957, 3.830005], [4.116271, 4.563472, 4.420583], [6.400532, 6.367965, 15.337154], [-0.006077, 8.342138, 13.957985], [4.099404, 5.452172, 13.812132], [5.946623, 7.299183, 12.57235], [6.134831, 4.620136, 11.448182], [4.102304, 6.37663, 10.542562], [6.121663, 8.190116, 9.699094], [6.159785, 5.49941, 8.705067], [-0.002028, 7.282996, 7.690876], [4.104282, 4.51864, 7.052307], [6.16672, 6.349497, 5.746684], [-0.014534, 8.330832, 16.601518], [2.181353, 0.898225, 17.059651], [-0.016542, 2.608872, 18.271819], [-0.01725, -0.04807, 19.199126], [2.057277, 1.787535, 20.030223], [2.064565, -0.950644, 20.965903], [6.17374, 1.866245, 0.885244], [0.015908, 3.682002, 1.788397], [0.011372, 0.967493, 2.756334], [6.170836, 2.746208, 3.77341], [6.168736, -0.005451, 4.430423], [-0.009207, 1.81614, 15.306127], [1.915297, 3.635063, 14.006508], [5.806781, 0.735399, 13.903814], [-0.00423, 2.4954, 12.418797], [-0.004188, -0.069779, 11.379312], [6.145784, 1.802952, 10.596351], [-0.002284, 3.603316, 9.715314], [-0.00243, 0.917848, 8.708067], [2.057835, 2.690182, 7.678135], [6.156024, -0.070706, 7.061163], [0.004099, 1.760984, 5.741134], [1.915796, 3.725401, 16.652507], [4.090289, 5.50967, 17.030432], [2.170491, 7.338891, 18.103547], [2.039323, 4.625051, 19.250187], [4.087223, 6.411344, 20.053881], [4.087358, 3.651887, 21.033268], [0.015809, 6.478727, 0.962271], [2.070546, 8.293761, 1.804577], [2.064277, 5.568399, 2.779873], [0.013999, 7.347021, 3.828235], [0.017627, 4.562673, 4.432003], [1.78778, 6.36757, 15.339866], [4.09707, 8.361707, 13.566476], [-0.007209, 5.556111, 13.260486], [2.254275, 7.297696, 12.578335], [2.065168, 4.622504, 11.445839], [-0.004856, 6.419076, 10.575436], [2.082737, 8.188173, 9.703204], [2.045819, 5.499908, 8.702786], [4.105415, 7.27845, 7.664853], [-0.002629, 4.508071, 7.067342], [2.056133, 6.349332, 5.744467]]}}, {"cell": "clean Σ9(221) tilt boundary", "dft_version": "0.2.0", "k_mesh": [4, 4, 2], "energy_eV": -729973.9654584253, "stress_GPa": [[0.9094, 0.0, -0.0], [0.0, -0.1898, 0.0012], [-0.0, 0.0012, -0.1653]], "total_site_moment_bohr_magnetons": 0.0, "start_made_by": "relaxation in the learned potential PET-OMat", "start_angstrom": {"symbols": ["Ag", "Ag", "Ag", "Ag", "Ag", "Ag", "Ag", "Ag", "Ag", "Ag", "Ag", "Ag", "Ag", "Ag", "Ag", "Ag", "Ag", "Ag", "Ag", "Ag", "Ag", "Ag", "Ag", "Ag", "Ag", "Ag", "Ag", "Ag", "Ag", "Ag", "Ag", "Ag", "Ag", "Ag", "Ag", "Ag", "Ag", "Ag", "Ag", "Ag", "Ag", "Ag", "Ag", "Ag", "Ag", "Ag", "Ag", "Ag", "Ag", "Ag", "Ag", "Ag", "Ag", "Ag", "Ag", "Ag", "Ag", "Ag", "Ag", "Ag", "Ag", "Ag", "Ag", "Ag", "Ag", "Ag", "Ag", "Ag", "Ag", "Ag", "Ag", "Ag", "Ag", "Ag", "Ag", "Ag", "Ag", "Ag", "Ag", "Ag", "Ag", "Ag", "Ag", "Ag", "Ag", "Ag", "Ag", "Ag", "Ag", "Ag", "Ag", "Ag", "Ag", "Ag", "Ag", "Ag"], "cell": [[8.707596, 0.0, -0.0], [-0.0, 8.707596, -0.0], [0.0, -0.87076, 22.539511]], "positions": [[0.721107, 5.164327, 16.982692], [2.172373, 0.85327, 18.207372], [0.721107, 3.188183, 18.85959], [2.172373, 5.669962, 19.395938], [0.721107, -0.659623, 20.12996], [2.172373, 1.745143, 20.911504], [0.721107, 4.210205, 21.51801], [2.172373, 6.636723, 22.15543], [0.721107, 1.18628, 0.41057], [2.172373, 3.612797, 1.04799], [0.721107, 6.07786, 1.654497], [2.172373, 8.482626, 2.43604], [0.721107, 2.153041, 3.170062], [2.172373, 4.634819, 3.706411], [0.721107, 6.969732, 4.358628], [2.172373, 2.658675, 5.583309], [2.172373, 7.520952, 16.382705], [0.721107, 1.277627, 15.784224], [2.172373, 3.648886, 15.05628], [0.721107, 6.07953, 14.312937], [2.172373, -0.187838, 13.683051], [0.721107, 2.218915, 13.018023], [2.172373, 4.634779, 12.289835], [0.721107, 7.057175, 11.613167], [2.172373, 0.765828, 10.952833], [0.721107, 3.188224, 10.276165], [2.172373, 5.604088, 9.547977], [0.721107, 8.010841, 8.882949], [2.172373, 1.743473, 8.253064], [0.721107, 4.174116, 7.50972], [2.172373, 6.545376, 6.781776], [0.721107, 0.302051, 6.183296], [3.623639, 5.164327, 16.982692], [5.074905, 0.85327, 18.207372], [3.623639, 3.188183, 18.85959], [5.074905, 5.669962, 19.395938], [3.623639, -0.659623, 20.12996], [5.074905, 1.745143, 20.911504], [3.623639, 4.210205, 21.51801], [5.074905, 6.636723, 22.15543], [3.623639, 1.18628, 0.41057], [5.074905, 3.612797, 1.04799], [3.623639, 6.07786, 1.654497], [5.074905, 8.482626, 2.43604], [3.623639, 2.153041, 3.170062], [5.074905, 4.634819, 3.706411], [3.623639, 6.969732, 4.358628], [5.074905, 2.658675, 5.583309], [5.074905, 7.520952, 16.382705], [3.623639, 1.277627, 15.784224], [5.074905, 3.648886, 15.05628], [3.623639, 6.07953, 14.312937], [5.074905, -0.187838, 13.683051], [3.623639, 2.218915, 13.018023], [5.074905, 4.634779, 12.289835], [3.623639, 7.057175, 11.613167], [5.074905, 0.765828, 10.952833], [3.623639, 3.188224, 10.276165], [5.074905, 5.604088, 9.547977], [3.623639, 8.010841, 8.882949], [5.074905, 1.743473, 8.253064], [3.623639, 4.174116, 7.50972], [5.074905, 6.545376, 6.781776], [3.623639, 0.302051, 6.183296], [6.526171, 5.164327, 16.982692], [7.977437, 0.85327, 18.207372], [6.526171, 3.188183, 18.85959], [7.977437, 5.669962, 19.395938], [6.526171, -0.659623, 20.12996], [7.977437, 1.745143, 20.911504], [6.526171, 4.210205, 21.51801], [7.977437, 6.636723, 22.15543], [6.526171, 1.18628, 0.41057], [7.977437, 3.612797, 1.04799], [6.526171, 6.07786, 1.654497], [7.977437, 8.482626, 2.43604], [6.526171, 2.153041, 3.170062], [7.977437, 4.634819, 3.706411], [6.526171, 6.969732, 4.358628], [7.977437, 2.658675, 5.583309], [7.977437, 7.520952, 16.382705], [6.526171, 1.277627, 15.784224], [7.977437, 3.648886, 15.05628], [6.526171, 6.07953, 14.312937], [7.977437, -0.187838, 13.683051], [6.526171, 2.218915, 13.018023], [7.977437, 4.634779, 12.289835], [6.526171, 7.057175, 11.613167], [7.977437, 0.765828, 10.952833], [6.526171, 3.188224, 10.276165], [7.977437, 5.604088, 9.547977], [6.526171, 8.010841, 8.882949], [7.977437, 1.743473, 8.253064], [6.526171, 4.174116, 7.50972], [7.977437, 6.545376, 6.781776], [6.526171, 0.302051, 6.183296]]}, "relaxed_by_dft_angstrom": {"symbols": ["Ag", "Ag", "Ag", "Ag", "Ag", "Ag", "Ag", "Ag", "Ag", "Ag", "Ag", "Ag", "Ag", "Ag", "Ag", "Ag", "Ag", "Ag", "Ag", "Ag", "Ag", "Ag", "Ag", "Ag", "Ag", "Ag", "Ag", "Ag", "Ag", "Ag", "Ag", "Ag", "Ag", "Ag", "Ag", "Ag", "Ag", "Ag", "Ag", "Ag", "Ag", "Ag", "Ag", "Ag", "Ag", "Ag", "Ag", "Ag", "Ag", "Ag", "Ag", "Ag", "Ag", "Ag", "Ag", "Ag", "Ag", "Ag", "Ag", "Ag", "Ag", "Ag", "Ag", "Ag", "Ag", "Ag", "Ag", "Ag", "Ag", "Ag", "Ag", "Ag", "Ag", "Ag", "Ag", "Ag", "Ag", "Ag", "Ag", "Ag", "Ag", "Ag", "Ag", "Ag", "Ag", "Ag", "Ag", "Ag", "Ag", "Ag", "Ag", "Ag", "Ag", "Ag", "Ag", "Ag"], "cell": [[8.707596, 0.0, 0.0], [0.0, 8.707596, 0.0], [0.0, -0.87076, 22.539511]], "positions": [[0.721107, 5.164327, 16.982692], [2.172373, 0.85327, 18.207372], [0.721107, 3.188183, 18.85959], [2.172373, 5.669962, 19.395938], [0.721107, -0.659623, 20.12996], [2.172373, 1.745143, 20.911504], [0.721107, 4.210205, 21.51801], [2.172373, 6.636723, 22.15543], [0.721107, 1.18628, 0.41057], [2.172373, 3.612797, 1.04799], [0.721107, 6.07786, 1.654497], [2.172373, 8.482626, 2.43604], [0.721107, 2.153041, 3.170062], [2.172373, 4.634819, 3.706411], [0.721107, 6.969732, 4.358628], [2.172373, 2.658675, 5.583309], [2.172373, 7.520952, 16.382705], [0.721107, 1.277627, 15.784224], [2.172373, 3.648886, 15.05628], [0.721107, 6.07953, 14.312937], [2.172373, -0.187838, 13.683051], [0.721107, 2.218915, 13.018023], [2.172373, 4.634779, 12.289835], [0.721107, 7.057175, 11.613167], [2.172373, 0.765828, 10.952833], [0.721107, 3.188224, 10.276165], [2.172373, 5.604088, 9.547977], [0.721107, 8.010841, 8.882949], [2.172373, 1.743473, 8.253064], [0.721107, 4.174116, 7.50972], [2.172373, 6.545376, 6.781776], [0.721107, 0.302051, 6.183296], [3.623639, 5.164327, 16.982692], [5.074905, 0.85327, 18.207372], [3.623639, 3.188183, 18.85959], [5.074905, 5.669962, 19.395938], [3.623639, -0.659623, 20.12996], [5.074905, 1.745143, 20.911504], [3.623639, 4.210205, 21.51801], [5.074905, 6.636723, 22.15543], [3.623639, 1.18628, 0.41057], [5.074905, 3.612797, 1.04799], [3.623639, 6.07786, 1.654497], [5.074905, 8.482626, 2.43604], [3.623639, 2.153041, 3.170062], [5.074905, 4.634819, 3.706411], [3.623639, 6.969732, 4.358628], [5.074905, 2.658675, 5.583309], [5.074905, 7.520952, 16.382705], [3.623639, 1.277627, 15.784224], [5.074905, 3.648886, 15.05628], [3.623639, 6.07953, 14.312937], [5.074905, -0.187838, 13.683051], [3.623639, 2.218915, 13.018023], [5.074905, 4.634779, 12.289835], [3.623639, 7.057175, 11.613167], [5.074905, 0.765828, 10.952833], [3.623639, 3.188224, 10.276165], [5.074905, 5.604088, 9.547977], [3.623639, 8.010841, 8.882949], [5.074905, 1.743473, 8.253064], [3.623639, 4.174116, 7.50972], [5.074905, 6.545376, 6.781776], [3.623639, 0.302051, 6.183296], [6.526171, 5.164327, 16.982692], [7.977437, 0.85327, 18.207372], [6.526171, 3.188183, 18.85959], [7.977437, 5.669962, 19.395938], [6.526171, -0.659623, 20.12996], [7.977437, 1.745143, 20.911504], [6.526171, 4.210205, 21.51801], [7.977437, 6.636723, 22.15543], [6.526171, 1.18628, 0.41057], [7.977437, 3.612797, 1.04799], [6.526171, 6.07786, 1.654497], [7.977437, 8.482626, 2.43604], [6.526171, 2.153041, 3.170062], [7.977437, 4.634819, 3.706411], [6.526171, 6.969732, 4.358628], [7.977437, 2.658675, 5.583309], [7.977437, 7.520952, 16.382705], [6.526171, 1.277627, 15.784224], [7.977437, 3.648886, 15.05628], [6.526171, 6.07953, 14.312937], [7.977437, -0.187838, 13.683051], [6.526171, 2.218915, 13.018023], [7.977437, 4.634779, 12.289835], [6.526171, 7.057175, 11.613167], [7.977437, 0.765828, 10.952833], [6.526171, 3.188224, 10.276165], [7.977437, 5.604088, 9.547977], [6.526171, 8.010841, 8.882949], [7.977437, 1.743473, 8.253064], [6.526171, 4.174116, 7.50972], [7.977437, 6.545376, 6.781776], [6.526171, 0.302051, 6.183296]]}}, {"cell": "Σ9(221) tilt boundary with one C", "site": "interstitial, with like sites only 2.89 Å apart, 6 neighbours at 2.25–2.32 Å and the next at 3.00", "energy_from_the_grain_eV": -0.265, "k_mesh": [4, 4, 2], "energy_eV": -730221.7530621281, "stress_GPa": [[0.6321, -0.0, -0.0], [-0.0, -0.3885, -0.0304], [-0.0, -0.0304, -0.2318]], "total_site_moment_bohr_magnetons": 0.0, "start_made_by": "relaxation in the learned potential PET-OMat", "start_angstrom": {"symbols": ["Ag", "Ag", "Ag", "Ag", "Ag", "Ag", "Ag", "Ag", "Ag", "Ag", "Ag", "Ag", "Ag", "Ag", "Ag", "Ag", "Ag", "Ag", "Ag", "Ag", "Ag", "Ag", "Ag", "Ag", "Ag", "Ag", "Ag", "Ag", "Ag", "Ag", "Ag", "Ag", "Ag", "Ag", "Ag", "Ag", "Ag", "Ag", "Ag", "Ag", "Ag", "Ag", "Ag", "Ag", "Ag", "Ag", "Ag", "Ag", "Ag", "Ag", "Ag", "Ag", "Ag", "Ag", "Ag", "Ag", "Ag", "Ag", "Ag", "Ag", "Ag", "Ag", "Ag", "Ag", "Ag", "Ag", "Ag", "Ag", "Ag", "Ag", "Ag", "Ag", "Ag", "Ag", "Ag", "Ag", "Ag", "Ag", "Ag", "Ag", "Ag", "Ag", "Ag", "Ag", "Ag", "Ag", "Ag", "Ag", "Ag", "Ag", "Ag", "Ag", "Ag", "Ag", "Ag", "Ag", "C"], "cell": [[8.707596, 0.0, 0.0], [0.0, 8.707596, 0.0], [0.0, -0.87076, 22.539511]], "positions": [[0.721581, 5.166657, 16.991779], [2.171765, 0.845599, 18.214473], [0.721581, 3.181679, 18.862682], [2.171613, 5.654987, 19.40597], [0.721581, -0.674407, 20.134643], [2.171143, 1.732148, 20.914513], [0.721581, 4.183152, 21.534248], [2.174613, 6.618011, 22.153917], [0.721581, 1.173181, 0.41072], [2.186358, 3.579161, 1.061548], [0.721581, 6.060785, 1.649379], [2.156434, 8.451248, 2.422143], [0.721581, 2.143244, 3.177444], [2.171069, 4.622611, 3.684555], [0.721581, 6.954241, 4.373641], [2.141707, 2.719623, 5.623477], [2.173135, 7.522446, 16.38611], [0.721581, 1.28405, 15.792861], [2.172984, 3.655696, 15.063323], [0.721581, 6.088437, 14.322175], [2.17393, -0.17374, 13.693257], [0.721581, 2.229945, 13.023784], [2.172153, 4.649138, 12.301215], [0.721581, 7.081172, 11.629785], [2.174554, 0.779334, 10.955137], [0.721581, 3.199882, 10.286764], [2.171561, 5.635906, 9.577241], [0.721581, 8.030936, 8.889478], [2.179118, 1.748419, 8.253472], [0.721581, 4.208671, 7.56096], [2.174183, 6.574146, 6.799237], [0.721581, 0.317178, 6.185584], [3.625206, 5.16848, 16.991035], [5.075379, 0.843479, 18.212015], [3.624434, 3.178356, 18.854728], [5.075379, 5.658293, 19.410329], [3.624986, -0.675385, 20.130981], [5.075379, 1.728099, 20.908023], [3.624131, 4.193165, 21.511931], [5.075379, 6.632059, 22.18211], [3.621549, 1.166363, 0.409335], [5.075379, 3.583759, 1.037428], [3.624807, 6.056084, 1.640567], [5.075379, 8.452564, 2.464097], [3.592439, 2.11989, 3.215657], [5.075379, 4.628567, 3.666098], [3.603013, 6.915355, 4.361134], [5.075379, 2.764705, 5.649047], [5.075379, 7.523246, 16.380633], [3.623958, 1.284876, 15.793416], [5.075379, 3.656012, 15.061965], [3.624249, 6.087931, 14.319605], [5.075379, -0.173389, 13.689021], [3.624281, 2.230012, 13.022748], [5.075379, 4.648726, 12.299179], [3.623445, 7.080506, 11.62429], [5.075379, 0.777437, 10.952347], [3.621822, 3.205492, 10.288024], [5.075379, 5.64278, 9.578635], [3.623721, 8.034924, 8.856597], [5.075379, 1.756339, 8.268011], [3.619715, 4.210239, 7.556597], [5.075379, 6.536948, 6.788979], [3.625886, 0.332915, 6.093049], [6.525552, 5.16848, 16.991035], [7.978993, 0.845599, 18.214473], [6.526324, 3.178356, 18.854728], [7.979145, 5.654987, 19.40597], [6.525772, -0.675385, 20.130981], [7.979615, 1.732148, 20.914513], [6.526627, 4.193165, 21.511931], [7.976145, 6.618011, 22.153917], [6.529209, 1.166363, 0.409335], [7.9644, 3.579161, 1.061548], [6.525951, 6.056084, 1.640567], [7.994324, 8.451248, 2.422143], [6.558319, 2.11989, 3.215657], [7.979689, 4.622611, 3.684555], [6.547745, 6.915355, 4.361134], [8.009051, 2.719623, 5.623477], [7.977623, 7.522446, 16.38611], [6.5268, 1.284876, 15.793416], [7.977774, 3.655696, 15.063323], [6.526509, 6.087931, 14.319605], [7.976828, -0.17374, 13.693257], [6.526477, 2.230012, 13.022748], [7.978605, 4.649138, 12.301215], [6.527313, 7.080506, 11.62429], [7.976204, 0.779334, 10.955137], [6.528936, 3.205492, 10.288024], [7.979197, 5.635906, 9.577241], [6.527037, 8.034924, 8.856597], [7.97164, 1.748419, 8.253472], [6.531043, 4.210239, 7.556597], [7.976575, 6.574146, 6.799237], [6.524872, 0.332915, 6.093049], [5.075379, 0.866533, 4.397202]]}, "relaxed_by_dft_angstrom": {"symbols": ["Ag", "Ag", "Ag", "Ag", "Ag", "Ag", "Ag", "Ag", "Ag", "Ag", "Ag", "Ag", "Ag", "Ag", "Ag", "Ag", "Ag", "Ag", "Ag", "Ag", "Ag", "Ag", "Ag", "Ag", "Ag", "Ag", "Ag", "Ag", "Ag", "Ag", "Ag", "Ag", "Ag", "Ag", "Ag", "Ag", "Ag", "Ag", "Ag", "Ag", "Ag", "Ag", "Ag", "Ag", "Ag", "Ag", "Ag", "Ag", "Ag", "Ag", "Ag", "Ag", "Ag", "Ag", "Ag", "Ag", "Ag", "Ag", "Ag", "Ag", "Ag", "Ag", "Ag", "Ag", "Ag", "Ag", "Ag", "Ag", "Ag", "Ag", "Ag", "Ag", "Ag", "Ag", "Ag", "Ag", "Ag", "Ag", "Ag", "Ag", "Ag", "Ag", "Ag", "Ag", "Ag", "Ag", "Ag", "Ag", "Ag", "Ag", "Ag", "Ag", "Ag", "Ag", "Ag", "Ag", "C"], "cell": [[8.707596, 0.0, 0.0], [0.0, 8.707596, 0.0], [0.0, -0.87076, 22.539511]], "positions": [[0.721581, 5.174058, 16.99559], [2.171256, 0.843521, 18.21942], [0.721581, 3.184043, 18.847036], [2.171502, 5.66129, 19.40265], [0.721581, -0.682386, 20.129422], [2.17092, 1.734531, 20.909002], [0.721581, 4.183567, 21.529037], [2.175957, 6.617199, 22.158465], [0.721581, 1.1722, 0.402604], [2.185982, 3.581675, 1.063236], [0.721581, 6.059732, 1.653963], [2.15519, 8.45549, 2.423342], [0.721581, 2.140257, 3.17444], [2.175037, 4.624569, 3.696617], [0.721581, 6.952128, 4.370755], [2.146916, 2.705889, 5.612682], [2.172779, 7.524997, 16.39875], [0.721581, 1.293669, 15.804841], [2.172031, 3.652198, 15.07809], [0.721581, 6.090818, 14.328037], [2.171241, -0.17283, 13.702171], [0.721581, 2.2305, 13.026583], [2.17082, 4.648067, 12.310307], [0.721581, 7.079186, 11.632212], [2.173973, 0.77843, 10.957509], [0.721581, 3.201711, 10.283092], [2.170427, 5.632166, 9.575677], [0.721581, 8.034543, 8.886136], [2.178037, 1.753173, 8.253641], [0.721581, 4.212055, 7.537435], [2.173768, 6.570459, 6.7984], [0.721581, 0.314765, 6.17654], [3.625589, 5.173346, 16.9908], [5.075379, 0.846835, 18.212468], [3.622261, 3.1806, 18.840967], [5.075379, 5.662515, 19.404363], [3.625666, -0.682007, 20.11978], [5.075379, 1.729535, 20.902135], [3.625466, 4.191623, 21.505966], [5.075379, 6.629674, 22.178125], [3.62137, 1.16524, 0.397682], [5.075379, 3.580204, 1.046451], [3.623266, 6.053586, 1.644817], [5.075379, 8.436088, 2.42841], [3.586523, 2.122092, 3.198266], [5.075379, 4.636777, 3.686053], [3.601396, 6.93108, 4.361752], [5.075379, 2.761838, 5.648174], [5.075379, 7.529165, 16.388027], [3.622912, 1.28942, 15.798325], [5.075379, 3.650871, 15.073548], [3.624176, 6.091907, 14.325058], [5.075379, -0.17195, 13.69282], [3.623021, 2.232128, 13.022791], [5.075379, 4.647173, 12.307884], [3.622522, 7.07884, 11.626615], [5.075379, 0.777573, 10.953648], [3.621271, 3.210047, 10.284435], [5.075379, 5.640508, 9.578172], [3.623124, 8.0334, 8.859044], [5.075379, 1.760761, 8.271068], [3.618703, 4.212633, 7.53922], [5.075379, 6.53569, 6.787982], [3.617512, 0.323579, 6.126521], [6.525169, 5.173346, 16.9908], [7.979502, 0.843521, 18.21942], [6.528497, 3.1806, 18.840967], [7.979256, 5.66129, 19.40265], [6.525092, -0.682007, 20.11978], [7.979838, 1.734531, 20.909002], [6.525292, 4.191623, 21.505966], [7.974801, 6.617199, 22.158465], [6.529388, 1.16524, 0.397682], [7.964776, 3.581675, 1.063236], [6.527492, 6.053586, 1.644817], [7.995568, 8.45549, 2.423342], [6.564235, 2.122092, 3.198266], [7.975721, 4.624569, 3.696617], [6.549362, 6.93108, 4.361752], [8.003842, 2.705889, 5.612682], [7.977979, 7.524997, 16.39875], [6.527846, 1.28942, 15.798325], [7.978727, 3.652198, 15.07809], [6.526582, 6.091907, 14.325058], [7.979517, -0.17283, 13.702171], [6.527737, 2.232128, 13.022791], [7.979938, 4.648067, 12.310307], [6.528236, 7.07884, 11.626615], [7.976785, 0.77843, 10.957509], [6.529487, 3.210047, 10.284435], [7.980331, 5.632166, 9.575677], [6.527634, 8.0334, 8.859044], [7.972721, 1.753173, 8.253641], [6.532055, 4.212633, 7.53922], [7.97699, 6.570459, 6.7984], [6.533246, 0.323579, 6.126521], [5.075379, 0.832057, 4.388565]]}}, {"cell": "Σ9(221) tilt boundary with one C", "site": "interstitial, with like sites only 2.89 Å apart, 5 neighbours at 2.22–2.23 Å and the next at 2.95", "energy_from_the_grain_eV": -0.181, "k_mesh": [4, 4, 2], "energy_eV": -730221.6677276932, "stress_GPa": [[0.4897, -0.0, -0.0], [-0.0, -0.4696, 0.0233], [-0.0, 0.0233, -0.3192]], "total_site_moment_bohr_magnetons": 0.0, "start_made_by": "relaxation in the learned potential PET-OMat", "start_angstrom": {"symbols": ["Ag", "Ag", "Ag", "Ag", "Ag", "Ag", "Ag", "Ag", "Ag", "Ag", "Ag", "Ag", "Ag", "Ag", "Ag", "Ag", "Ag", "Ag", "Ag", "Ag", "Ag", "Ag", "Ag", "Ag", "Ag", "Ag", "Ag", "Ag", "Ag", "Ag", "Ag", "Ag", "Ag", "Ag", "Ag", "Ag", "Ag", "Ag", "Ag", "Ag", "Ag", "Ag", "Ag", "Ag", "Ag", "Ag", "Ag", "Ag", "Ag", "Ag", "Ag", "Ag", "Ag", "Ag", "Ag", "Ag", "Ag", "Ag", "Ag", "Ag", "Ag", "Ag", "Ag", "Ag", "Ag", "Ag", "Ag", "Ag", "Ag", "Ag", "Ag", "Ag", "Ag", "Ag", "Ag", "Ag", "Ag", "Ag", "Ag", "Ag", "Ag", "Ag", "Ag", "Ag", "Ag", "Ag", "Ag", "Ag", "Ag", "Ag", "Ag", "Ag", "Ag", "Ag", "Ag", "Ag", "C"], "cell": [[8.707596, 0.0, 0.0], [0.0, 8.707596, 0.0], [0.0, -0.87076, 22.539511]], "positions": [[0.721581, 5.172579, 16.986956], [2.172189, 0.859365, 18.207437], [0.721581, 3.192806, 18.859757], [2.173029, 5.669901, 19.398937], [0.721581, -0.659072, 20.125401], [2.1751, 1.743629, 20.905813], [0.721581, 4.209136, 21.519262], [2.173692, 6.63626, 22.148515], [0.721581, 1.188553, 0.400526], [2.172299, 3.601322, 1.034603], [0.721581, 6.074971, 1.650728], [2.156994, 8.475882, 2.412473], [0.721581, 2.135473, 3.177352], [2.165936, 4.616424, 3.673832], [0.721581, 6.937932, 4.368765], [2.158812, 2.708679, 5.599176], [2.172942, 7.527151, 16.387646], [0.721581, 1.285231, 15.787415], [2.173119, 3.65765, 15.062745], [0.721581, 6.08872, 14.319207], [2.173256, -0.177403, 13.692012], [0.721581, 2.230237, 13.026033], [2.172258, 4.644773, 12.297672], [0.721581, 7.07104, 11.624062], [2.171132, 0.776465, 10.961512], [0.721581, 3.192914, 10.283198], [2.175383, 5.620196, 9.571237], [0.721581, 8.027785, 8.891421], [2.177959, 1.745047, 8.253105], [0.721581, 4.188704, 7.551654], [2.162591, 6.556726, 6.816741], [0.721581, 0.316766, 6.180617], [3.625453, 5.173238, 16.987217], [5.075379, 0.858215, 18.209205], [3.623922, 3.191879, 18.854753], [5.075379, 5.672848, 19.404726], [3.625318, -0.66139, 20.125176], [5.075379, 1.74655, 20.906212], [3.627683, 4.210192, 21.511062], [5.075379, 6.650156, 22.178358], [3.627981, 1.182528, 0.408941], [5.075379, 3.603164, 1.043017], [3.621853, 6.068118, 1.635625], [5.075379, 8.506214, 2.473911], [3.611978, 2.164927, 3.177541], [5.075379, 4.631406, 3.693111], [3.544508, 6.915097, 4.354502], [5.075379, 2.705816, 5.609406], [5.075379, 7.528264, 16.385642], [3.624271, 1.286715, 15.789876], [5.075379, 3.658359, 15.059622], [3.62394, 6.0878, 14.319929], [5.075379, -0.175867, 13.692382], [3.623361, 2.229456, 13.025281], [5.075379, 4.647012, 12.294015], [3.624946, 7.070503, 11.627551], [5.075379, 0.777619, 10.965874], [3.623597, 3.198012, 10.287234], [5.075379, 5.624378, 9.556224], [3.623694, 8.024666, 8.894253], [5.075379, 1.749628, 8.268702], [3.621074, 4.186811, 7.536428], [5.075379, 6.530993, 6.797412], [3.587469, 0.34262, 6.172663], [6.525305, 5.173238, 16.987217], [7.978568, 0.859365, 18.207437], [6.526836, 3.191879, 18.854753], [7.977729, 5.669901, 19.398937], [6.52544, -0.66139, 20.125176], [7.975658, 1.743629, 20.905813], [6.523075, 4.210192, 21.511062], [7.977066, 6.63626, 22.148515], [6.522777, 1.182528, 0.408941], [7.978459, 3.601322, 1.034603], [6.528905, 6.068118, 1.635625], [7.993763, 8.475882, 2.412473], [6.53878, 2.164927, 3.177541], [7.984822, 4.616424, 3.673832], [6.60625, 6.915097, 4.354502], [7.991946, 2.708679, 5.599176], [7.977816, 7.527151, 16.387646], [6.526487, 1.286715, 15.789876], [7.977639, 3.65765, 15.062745], [6.526818, 6.0878, 14.319929], [7.977502, -0.177403, 13.692012], [6.527397, 2.229456, 13.025281], [7.9785, 4.644773, 12.297672], [6.525812, 7.070503, 11.627551], [7.979626, 0.776465, 10.961512], [6.527161, 3.198012, 10.287234], [7.975375, 5.620196, 9.571237], [6.527063, 8.024666, 8.894253], [7.972799, 1.745047, 8.253105], [6.529684, 4.186811, 7.536428], [7.988167, 6.556726, 6.816741], [6.563288, 0.34262, 6.172663], [5.075379, -0.284319, 4.690693]]}, "relaxed_by_dft_angstrom": {"symbols": ["Ag", "Ag", "Ag", "Ag", "Ag", "Ag", "Ag", "Ag", "Ag", "Ag", "Ag", "Ag", "Ag", "Ag", "Ag", "Ag", "Ag", "Ag", "Ag", "Ag", "Ag", "Ag", "Ag", "Ag", "Ag", "Ag", "Ag", "Ag", "Ag", "Ag", "Ag", "Ag", "Ag", "Ag", "Ag", "Ag", "Ag", "Ag", "Ag", "Ag", "Ag", "Ag", "Ag", "Ag", "Ag", "Ag", "Ag", "Ag", "Ag", "Ag", "Ag", "Ag", "Ag", "Ag", "Ag", "Ag", "Ag", "Ag", "Ag", "Ag", "Ag", "Ag", "Ag", "Ag", "Ag", "Ag", "Ag", "Ag", "Ag", "Ag", "Ag", "Ag", "Ag", "Ag", "Ag", "Ag", "Ag", "Ag", "Ag", "Ag", "Ag", "Ag", "Ag", "Ag", "Ag", "Ag", "Ag", "Ag", "Ag", "Ag", "Ag", "Ag", "Ag", "Ag", "Ag", "Ag", "C"], "cell": [[8.707596, 0.0, 0.0], [0.0, 8.707596, 0.0], [0.0, -0.87076, 22.539511]], "positions": [[0.721581, 5.177268, 16.98814], [2.170998, 0.858206, 18.212372], [0.721581, 3.196162, 18.846741], [2.171333, 5.675533, 19.39597], [0.721581, -0.666566, 20.121488], [2.174398, 1.747006, 20.900542], [0.721581, 4.205899, 21.515568], [2.173407, 6.632347, 22.154892], [0.721581, 1.187634, 0.39412], [2.17372, 3.599578, 1.040756], [0.721581, 6.065446, 1.657494], [2.152627, 8.475151, 2.412105], [0.721581, 2.131903, 3.173202], [2.178119, 4.613675, 3.687925], [0.721581, 6.92877, 4.369787], [2.159078, 2.699845, 5.592745], [2.173515, 7.528398, 16.403587], [0.721581, 1.293887, 15.794412], [2.172468, 3.65432, 15.073421], [0.721581, 6.092638, 14.323829], [2.171683, -0.176905, 13.69999], [0.721581, 2.232784, 13.025561], [2.171938, 4.642981, 12.303949], [0.721581, 7.068093, 11.623177], [2.170642, 0.777039, 10.965146], [0.721581, 3.195692, 10.279528], [2.174915, 5.616625, 9.568595], [0.721581, 8.029984, 8.887579], [2.174169, 1.749653, 8.25501], [0.721581, 4.193602, 7.534877], [2.162491, 6.552614, 6.815242], [0.721581, 0.311748, 6.16802], [3.624799, 5.173614, 16.985721], [5.075379, 0.857697, 18.212748], [3.622393, 3.193387, 18.844142], [5.075379, 5.676397, 19.397656], [3.625522, -0.669222, 20.114481], [5.075379, 1.749257, 20.900837], [3.627099, 4.210056, 21.508525], [5.075379, 6.648342, 22.172761], [3.624637, 1.182683, 0.395198], [5.075379, 3.601802, 1.051316], [3.623185, 6.065906, 1.644182], [5.075379, 8.495199, 2.421064], [3.613677, 2.146928, 3.17441], [5.075379, 4.6337, 3.714385], [3.546624, 6.927674, 4.360681], [5.075379, 2.68567, 5.603051], [5.075379, 7.52988, 16.396966], [3.623472, 1.290496, 15.796922], [5.075379, 3.655557, 15.066919], [3.622306, 6.091329, 14.326236], [5.075379, -0.174268, 13.699817], [3.622322, 2.231698, 13.027165], [5.075379, 4.645551, 12.302262], [3.624401, 7.069309, 11.629629], [5.075379, 0.776272, 10.969833], [3.624602, 3.200084, 10.282211], [5.075379, 5.620165, 9.558698], [3.621975, 8.022996, 8.894214], [5.075379, 1.749668, 8.266878], [3.621129, 4.188925, 7.515947], [5.075379, 6.523095, 6.80593], [3.573828, 0.336983, 6.197935], [6.525959, 5.173614, 16.985721], [7.97976, 0.858206, 18.212372], [6.528365, 3.193387, 18.844142], [7.979425, 5.675533, 19.39597], [6.525236, -0.669222, 20.114481], [7.97636, 1.747006, 20.900542], [6.523659, 4.210056, 21.508525], [7.977351, 6.632347, 22.154892], [6.526121, 1.182683, 0.395198], [7.977038, 3.599578, 1.040756], [6.527573, 6.065906, 1.644182], [7.998131, 8.475151, 2.412105], [6.537081, 2.146928, 3.17441], [7.972639, 4.613675, 3.687925], [6.604134, 6.927674, 4.360681], [7.99168, 2.699845, 5.592745], [7.977243, 7.528398, 16.403587], [6.527286, 1.290496, 15.796922], [7.97829, 3.65432, 15.073421], [6.528452, 6.091329, 14.326236], [7.979075, -0.176905, 13.69999], [6.528435, 2.231698, 13.027165], [7.978819, 4.642981, 12.303949], [6.526357, 7.069309, 11.629629], [7.980116, 0.777039, 10.965146], [6.526156, 3.200084, 10.282211], [7.975843, 5.616625, 9.568595], [6.528783, 8.022996, 8.894214], [7.976588, 1.749653, 8.25501], [6.529629, 4.188925, 7.515947], [7.988267, 6.552614, 6.815242], [6.57693, 0.336983, 6.197935], [5.075379, -0.186065, 4.639506]]}}, {"cell": "Σ9(221) tilt boundary with one C", "site": "interstitial, with like sites only 2.89 Å apart, 6 neighbours at 2.16–2.20 Å and the next at 3.48", "energy_from_the_grain_eV": -0.035, "k_mesh": [4, 4, 2], "energy_eV": -730221.5150170927, "stress_GPa": [[0.1979, -0.0, -0.0], [-0.0, -0.6898, -0.096], [-0.0, -0.096, -0.5686]], "total_site_moment_bohr_magnetons": 0.0, "start_made_by": "relaxation in the learned potential PET-OMat", "start_angstrom": {"symbols": ["Ag", "Ag", "Ag", "Ag", "Ag", "Ag", "Ag", "Ag", "Ag", "Ag", "Ag", "Ag", "Ag", "Ag", "Ag", "Ag", "Ag", "Ag", "Ag", "Ag", "Ag", "Ag", "Ag", "Ag", "Ag", "Ag", "Ag", "Ag", "Ag", "Ag", "Ag", "Ag", "Ag", "Ag", "Ag", "Ag", "Ag", "Ag", "Ag", "Ag", "Ag", "Ag", "Ag", "Ag", "Ag", "Ag", "Ag", "Ag", "Ag", "Ag", "Ag", "Ag", "Ag", "Ag", "Ag", "Ag", "Ag", "Ag", "Ag", "Ag", "Ag", "Ag", "Ag", "Ag", "Ag", "Ag", "Ag", "Ag", "Ag", "Ag", "Ag", "Ag", "Ag", "Ag", "Ag", "Ag", "Ag", "Ag", "Ag", "Ag", "Ag", "Ag", "Ag", "Ag", "Ag", "Ag", "Ag", "Ag", "Ag", "Ag", "Ag", "Ag", "Ag", "Ag", "Ag", "Ag", "C"], "cell": [[8.707596, 0.0, 0.0], [0.0, 8.707596, 0.0], [0.0, -0.87076, 22.539511]], "positions": [[0.714936, 5.118651, 16.940435], [2.159377, 0.906574, 18.176443], [0.710141, 3.208267, 18.876135], [2.114427, 5.697768, 19.282619], [0.704632, -0.615623, 20.128671], [2.155299, 1.784858, 20.933449], [0.706138, 4.246584, 21.530389], [2.123922, 6.699005, 22.220068], [0.709691, 1.227119, 0.436149], [2.163452, 3.631157, 1.093389], [0.714766, 6.097488, 1.686181], [2.167497, 8.516762, 2.46165], [0.716503, 2.177531, 3.191689], [2.172244, 4.653101, 3.750257], [0.719402, 6.989205, 4.371123], [2.170824, 2.653703, 5.599037], [2.171828, 7.497742, 16.408867], [0.716856, 1.247791, 15.761638], [2.171015, 3.609637, 15.023325], [0.71895, 6.063421, 14.308647], [2.172342, -0.215161, 13.683437], [0.72213, 2.188089, 12.997835], [2.172398, 4.618125, 12.287611], [0.72233, 7.039044, 11.612587], [2.173461, 0.743075, 10.947728], [0.722105, 3.174507, 10.277058], [2.173235, 5.590994, 9.550522], [0.721941, 7.995494, 8.884533], [2.172899, 1.73556, 8.264183], [0.721852, 4.167551, 7.519186], [2.172267, 6.53511, 6.783809], [0.722571, 0.301385, 6.201168], [3.624113, 5.100215, 16.931044], [5.088849, 0.906574, 18.176443], [3.624113, 3.193753, 18.893589], [5.133799, 5.697768, 19.282619], [3.624113, -0.511967, 20.101203], [5.092927, 1.784858, 20.933449], [3.624113, 4.168688, 21.603386], [5.124303, 6.699005, 22.220068], [3.624113, 1.24254, 0.44305], [5.084774, 3.631157, 1.093389], [3.624113, 6.099382, 1.710591], [5.080729, 8.516762, 2.46165], [3.624113, 2.170854, 3.200572], [5.075982, 4.653101, 3.750257], [3.624113, 6.998739, 4.374808], [5.077402, 2.653703, 5.599037], [5.076397, 7.497742, 16.408867], [3.624113, 1.245143, 15.760926], [5.077211, 3.609637, 15.023325], [3.624113, 6.065942, 14.307762], [5.075884, -0.215161, 13.683437], [3.624113, 2.188647, 12.998003], [5.075828, 4.618125, 12.287611], [3.624113, 7.038778, 11.612492], [5.074765, 0.743075, 10.947728], [3.624113, 3.176013, 10.277725], [5.074991, 5.590994, 9.550522], [3.624113, 7.994113, 8.884901], [5.075327, 1.73556, 8.264183], [3.624113, 4.167771, 7.51469], [5.075959, 6.53511, 6.783809], [3.624113, 0.304163, 6.206], [6.53329, 5.118651, 16.940435], [7.977911, 0.876385, 18.19205], [6.538084, 3.208267, 18.876135], [7.977911, 5.708403, 19.35516], [6.543594, -0.615623, 20.128671], [7.977911, 1.775769, 20.922602], [6.542088, 4.246584, 21.530389], [7.977911, 6.675148, 22.178379], [6.538535, 1.227119, 0.436149], [7.977911, 3.648601, 1.067754], [6.53346, 6.097488, 1.686181], [7.977911, 8.507735, 2.452972], [6.531723, 2.177531, 3.191689], [7.977911, 4.649666, 3.741049], [6.528824, 6.989205, 4.371123], [7.977911, 2.656252, 5.602729], [7.977911, 7.500183, 16.408], [6.53137, 1.247791, 15.761638], [7.977911, 3.616388, 15.01633], [6.529276, 6.063421, 14.308647], [7.977911, -0.215497, 13.681921], [6.526096, 2.188089, 12.997835], [7.977911, 4.617484, 12.281696], [6.525896, 7.039044, 11.612587], [7.977911, 0.743006, 10.948418], [6.526121, 3.174507, 10.277058], [7.977911, 5.592115, 9.550616], [6.526285, 7.995494, 8.884533], [7.977911, 1.733454, 8.263851], [6.526374, 4.167551, 7.519186], [7.977911, 6.535529, 6.787004], [6.525655, 0.301385, 6.201168], [3.624113, 6.156245, 20.742026]]}, "relaxed_by_dft_angstrom": {"symbols": ["Ag", "Ag", "Ag", "Ag", "Ag", "Ag", "Ag", "Ag", "Ag", "Ag", "Ag", "Ag", "Ag", "Ag", "Ag", "Ag", "Ag", "Ag", "Ag", "Ag", "Ag", "Ag", "Ag", "Ag", "Ag", "Ag", "Ag", "Ag", "Ag", "Ag", "Ag", "Ag", "Ag", "Ag", "Ag", "Ag", "Ag", "Ag", "Ag", "Ag", "Ag", "Ag", "Ag", "Ag", "Ag", "Ag", "Ag", "Ag", "Ag", "Ag", "Ag", "Ag", "Ag", "Ag", "Ag", "Ag", "Ag", "Ag", "Ag", "Ag", "Ag", "Ag", "Ag", "Ag", "Ag", "Ag", "Ag", "Ag", "Ag", "Ag", "Ag", "Ag", "Ag", "Ag", "Ag", "Ag", "Ag", "Ag", "Ag", "Ag", "Ag", "Ag", "Ag", "Ag", "Ag", "Ag", "Ag", "Ag", "Ag", "Ag", "Ag", "Ag", "Ag", "Ag", "Ag", "Ag", "C"], "cell": [[8.707596, 0.0, 0.0], [0.0, 8.707596, 0.0], [0.0, -0.87076, 22.539511]], "positions": [[0.709786, 5.105498, 16.928722], [2.156044, 0.917415, 18.177337], [0.707163, 3.214524, 18.871467], [2.096233, 5.71208, 19.255078], [0.706393, -0.616996, 20.129301], [2.150377, 1.788404, 20.932457], [0.7067, 4.251417, 21.524576], [2.110966, 6.707398, 22.238802], [0.707476, 1.228235, 0.435566], [2.163337, 3.629314, 1.101189], [0.716142, 6.091681, 1.690995], [2.169763, 8.521067, 2.468025], [0.713939, 2.168133, 3.196299], [2.17264, 4.652108, 3.761751], [0.719909, 6.990348, 4.368713], [2.168881, 2.653346, 5.598481], [2.171159, 7.493043, 16.434613], [0.71468, 1.245907, 15.767097], [2.170874, 3.601235, 15.030734], [0.718093, 6.069602, 14.311587], [2.171005, -0.21398, 13.691051], [0.723392, 2.188519, 12.993347], [2.171327, 4.617854, 12.294584], [0.721367, 7.04136, 11.613281], [2.174553, 0.743195, 10.944605], [0.723279, 3.174989, 10.268209], [2.173095, 5.590314, 9.551164], [0.722421, 7.993771, 8.879956], [2.173691, 1.731534, 8.258035], [0.721322, 4.171791, 7.506844], [2.172747, 6.528923, 6.774786], [0.722928, 0.298792, 6.190623], [3.624113, 5.090638, 16.927192], [5.092182, 0.917415, 18.177337], [3.624113, 3.204898, 18.889935], [5.151993, 5.71208, 19.255078], [3.624113, -0.489578, 20.093081], [5.097849, 1.788404, 20.932457], [3.624113, 4.152105, 21.605859], [5.13726, 6.707398, 22.238802], [3.624113, 1.239816, 0.43865], [5.084889, 3.629314, 1.101189], [3.624113, 6.094409, 1.709456], [5.078463, 8.521067, 2.468025], [3.624113, 2.161844, 3.204589], [5.075586, 4.652108, 3.761751], [3.624113, 6.996056, 4.368727], [5.079345, 2.653346, 5.598481], [5.077067, 7.493043, 16.434613], [3.624113, 1.241469, 15.764248], [5.077352, 3.601235, 15.030734], [3.624113, 6.070496, 14.314058], [5.077221, -0.21398, 13.691051], [3.624113, 2.189702, 12.996033], [5.076899, 4.617854, 12.294584], [3.624113, 7.041236, 11.614617], [5.073673, 0.743195, 10.944605], [3.624113, 3.178147, 10.272663], [5.075131, 5.590314, 9.551164], [3.624113, 7.991395, 8.876207], [5.074535, 1.731534, 8.258035], [3.624113, 4.17109, 7.503947], [5.075479, 6.528923, 6.774786], [3.624113, 0.303513, 6.189264], [6.53844, 5.105498, 16.928722], [7.977911, 0.879661, 18.200039], [6.541063, 3.214524, 18.871467], [7.977911, 5.724712, 19.349349], [6.541833, -0.616996, 20.129301], [7.977911, 1.777895, 20.923006], [6.541526, 4.251417, 21.524576], [7.977911, 6.670919, 22.181912], [6.54075, 1.228235, 0.435566], [7.977911, 3.652013, 1.072673], [6.532084, 6.091681, 1.690995], [7.977911, 8.508089, 2.461463], [6.534287, 2.168133, 3.196299], [7.977911, 4.649204, 3.760154], [6.528317, 6.990348, 4.368713], [7.977911, 2.648383, 5.602212], [7.977911, 7.494734, 16.432373], [6.533545, 1.245907, 15.767097], [7.977911, 3.607095, 15.013943], [6.530132, 6.069602, 14.311587], [7.977911, -0.212717, 13.689906], [6.524833, 2.188519, 12.993347], [7.977911, 4.617022, 12.281819], [6.526858, 7.04136, 11.613281], [7.977911, 0.74534, 10.947687], [6.524947, 3.174989, 10.268209], [7.977911, 5.589637, 9.551106], [6.525804, 7.993771, 8.879956], [7.977911, 1.728145, 8.25841], [6.526904, 4.171791, 7.506844], [7.977911, 6.531058, 6.784558], [6.525298, 0.298792, 6.190623], [3.624113, 6.1586, 20.73525]]}}, {"cell": "Σ9(221) tilt boundary with one C", "site": "in place of one Ag, 1.0 Å from site 1, with like sites only 2.90 Å apart, 5 neighbours at 2.25–2.26 Å and the next at 3.08", "energy_from_the_grain_eV": 0.125, "k_mesh": [4, 4, 2], "energy_eV": -722617.3860185347, "stress_GPa": [[1.1804, -0.0, -0.0], [-0.0, 0.5002, -0.2731], [-0.0, -0.2731, 0.7111]], "total_site_moment_bohr_magnetons": 0.0, "start_made_by": "relaxation in the learned potential PET-OMat", "start_angstrom": {"symbols": ["Ag", "Ag", "Ag", "Ag", "Ag", "Ag", "Ag", "Ag", "Ag", "Ag", "Ag", "Ag", "Ag", "Ag", "Ag", "C", "Ag", "Ag", "Ag", "Ag", "Ag", "Ag", "Ag", "Ag", "Ag", "Ag", "Ag", "Ag", "Ag", "Ag", "Ag", "Ag", "Ag", "Ag", "Ag", "Ag", "Ag", "Ag", "Ag", "Ag", "Ag", "Ag", "Ag", "Ag", "Ag", "Ag", "Ag", "Ag", "Ag", "Ag", "Ag", "Ag", "Ag", "Ag", "Ag", "Ag", "Ag", "Ag", "Ag", "Ag", "Ag", "Ag", "Ag", "Ag", "Ag", "Ag", "Ag", "Ag", "Ag", "Ag", "Ag", "Ag", "Ag", "Ag", "Ag", "Ag", "Ag", "Ag", "Ag", "Ag", "Ag", "Ag", "Ag", "Ag", "Ag", "Ag", "Ag", "Ag", "Ag", "Ag", "Ag", "Ag", "Ag", "Ag", "Ag", "Ag"], "cell": [[8.707596, 0.0, 0.0], [0.0, 8.707596, 0.0], [0.0, -0.87076, 22.539511]], "positions": [[0.725734, 5.178003, 16.997017], [2.173317, 0.825422, 18.235301], [0.723585, 3.165511, 18.877452], [2.173317, 5.632397, 19.435939], [0.725209, -0.695027, 20.170603], [2.173317, 1.701696, 20.96237], [0.728829, 4.152965, 21.554678], [2.173317, 6.59799, 22.204917], [0.722848, 1.130205, 0.479797], [2.173317, 3.561213, 1.167132], [0.740829, 6.008899, 1.677015], [2.173317, 8.387028, 2.520843], [0.727914, 2.084345, 3.272686], [2.173317, 4.082863, 4.996802], [0.766823, 6.72285, 4.397932], [2.173317, 1.873873, 4.945036], [2.173317, 7.542693, 16.358629], [0.724204, 1.320489, 15.798531], [2.173317, 3.691451, 15.035472], [0.724819, 6.123162, 14.29708], [2.173317, -0.115613, 13.667136], [0.72568, 2.285154, 12.983724], [2.173317, 4.701688, 12.250446], [0.723706, 7.158395, 11.601793], [2.173317, 0.869784, 10.881233], [0.733591, 3.267129, 10.198765], [2.173317, 5.733579, 9.551598], [0.731634, 8.16107, 8.821638], [2.173317, 1.873701, 8.017984], [0.721935, 4.308775, 7.493659], [2.173317, 6.678515, 6.818098], [0.753064, 0.424536, 5.889813], [3.6209, 5.178003, 16.997017], [5.071544, 0.818597, 18.226413], [3.623049, 3.165511, 18.877452], [5.072592, 5.630461, 19.423747], [3.621425, -0.695027, 20.170603], [5.083079, 1.691176, 20.928158], [3.617805, 4.152965, 21.554678], [5.071733, 6.587681, 22.18299], [3.623786, 1.130205, 0.479797], [5.067006, 3.524757, 1.052], [3.605805, 6.008899, 1.677015], [5.060227, 8.389942, 2.522788], [3.61872, 2.084345, 3.272686], [5.074053, 4.56473, 3.621757], [3.579811, 6.72285, 4.397932], [5.087038, 2.788279, 5.627753], [5.074134, 7.537654, 16.356068], [3.62243, 1.320489, 15.798531], [5.072817, 3.691952, 15.042374], [3.621815, 6.123162, 14.29708], [5.075715, -0.118895, 13.681875], [3.620954, 2.285154, 12.983724], [5.067161, 4.699369, 12.259456], [3.622928, 7.158395, 11.601793], [5.076561, 0.85457, 10.933889], [3.613043, 3.267129, 10.198765], [5.071103, 5.720852, 9.552415], [3.615, 8.16107, 8.821638], [5.075207, 1.816983, 8.210869], [3.624699, 4.308775, 7.493659], [5.06425, 6.714131, 6.811507], [3.59357, 0.424536, 5.889813], [6.527115, 5.18589, 16.994131], [7.982686, 0.818597, 18.226413], [6.527115, 3.16302, 18.847565], [7.981638, 5.630461, 19.423747], [6.527115, -0.704939, 20.15464], [7.971151, 1.691176, 20.928158], [6.527115, 4.153667, 21.526737], [7.982497, 6.587681, 22.18299], [6.527115, 1.100188, 0.469775], [7.987224, 3.524757, 1.052], [6.527115, 6.032968, 1.649519], [7.994003, 8.389942, 2.522788], [6.527115, 2.069542, 3.215413], [7.980177, 4.56473, 3.621757], [6.527115, 6.861244, 4.401473], [7.967192, 2.788279, 5.627753], [7.980096, 7.537654, 16.356068], [6.527115, 1.322206, 15.804746], [7.981413, 3.691952, 15.042374], [6.527115, 6.116471, 14.29775], [7.978514, -0.118895, 13.681875], [6.527115, 2.287483, 13.004255], [7.987069, 4.699369, 12.259456], [6.527115, 7.142572, 11.615943], [7.977669, 0.85457, 10.933889], [6.527115, 3.273477, 10.248287], [7.983127, 5.720852, 9.552415], [6.527115, 8.121203, 8.870898], [7.979023, 1.816983, 8.210869], [6.527115, 4.313038, 7.519388], [7.98998, 6.714131, 6.811507], [6.527115, 0.384439, 6.074888]]}, "relaxed_by_dft_angstrom": {"symbols": ["Ag", "Ag", "Ag", "Ag", "Ag", "Ag", "Ag", "Ag", "Ag", "Ag", "Ag", "Ag", "Ag", "Ag", "Ag", "C", "Ag", "Ag", "Ag", "Ag", "Ag", "Ag", "Ag", "Ag", "Ag", "Ag", "Ag", "Ag", "Ag", "Ag", "Ag", "Ag", "Ag", "Ag", "Ag", "Ag", "Ag", "Ag", "Ag", "Ag", "Ag", "Ag", "Ag", "Ag", "Ag", "Ag", "Ag", "Ag", "Ag", "Ag", "Ag", "Ag", "Ag", "Ag", "Ag", "Ag", "Ag", "Ag", "Ag", "Ag", "Ag", "Ag", "Ag", "Ag", "Ag", "Ag", "Ag", "Ag", "Ag", "Ag", "Ag", "Ag", "Ag", "Ag", "Ag", "Ag", "Ag", "Ag", "Ag", "Ag", "Ag", "Ag", "Ag", "Ag", "Ag", "Ag", "Ag", "Ag", "Ag", "Ag", "Ag", "Ag", "Ag", "Ag", "Ag", "Ag"], "cell": [[8.707596, 0.0, 0.0], [0.0, 8.707596, 0.0], [0.0, -0.87076, 22.539511]], "positions": [[0.726051, 5.185636, 16.996014], [2.173317, 0.825542, 18.239681], [0.72273, 3.166292, 18.85919], [2.173317, 5.638799, 19.430823], [0.723667, -0.702373, 20.16072], [2.173317, 1.701278, 20.956221], [0.729182, 4.15105, 21.545988], [2.173317, 6.59484, 22.206338], [0.725069, 1.127963, 0.471116], [2.173317, 3.563161, 1.16257], [0.743317, 6.003419, 1.68231], [2.173317, 8.387362, 2.523163], [0.717951, 2.08986, 3.249516], [2.173317, 4.115117, 4.973134], [0.766551, 6.728318, 4.392955], [2.173317, 1.865676, 4.94458], [2.173317, 7.551429, 16.366489], [0.724011, 1.332816, 15.807867], [2.173317, 3.687909, 15.047539], [0.725742, 6.12954, 14.299722], [2.173317, -0.112671, 13.671369], [0.723925, 2.28799, 12.98529], [2.173317, 4.700109, 12.257662], [0.722191, 7.156746, 11.599956], [2.173317, 0.869858, 10.882028], [0.733857, 3.267067, 10.194858], [2.173317, 5.728237, 9.547985], [0.731229, 8.160256, 8.818885], [2.173317, 1.871185, 8.026604], [0.72372, 4.298266, 7.479621], [2.173317, 6.666404, 6.818505], [0.742875, 0.40339, 5.912676], [3.620583, 5.185636, 16.996014], [5.072267, 0.817616, 18.232926], [3.623904, 3.166292, 18.85919], [5.071984, 5.633523, 19.423137], [3.622967, -0.702373, 20.16072], [5.083905, 1.69177, 20.924724], [3.617452, 4.15105, 21.545988], [5.071748, 6.587503, 22.188253], [3.621565, 1.127963, 0.471116], [5.066715, 3.527983, 1.056584], [3.603317, 6.003419, 1.68231], [5.057408, 8.393785, 2.526888], [3.628683, 2.08986, 3.249516], [5.078242, 4.567681, 3.632984], [3.580083, 6.728318, 4.392955], [5.082366, 2.774697, 5.621207], [5.072241, 7.543894, 16.366533], [3.622623, 1.332816, 15.807867], [5.073537, 3.693179, 15.05661], [3.620892, 6.12954, 14.299722], [5.076522, -0.115192, 13.691586], [3.622709, 2.28799, 12.98529], [5.067204, 4.698097, 12.267822], [3.624443, 7.156746, 11.599956], [5.077604, 0.853482, 10.934951], [3.612777, 3.267067, 10.194858], [5.071356, 5.712865, 9.549072], [3.615405, 8.160256, 8.818885], [5.075649, 1.818372, 8.212716], [3.622914, 4.298266, 7.479621], [5.06244, 6.706337, 6.810914], [3.603759, 0.40339, 5.912676], [6.527115, 5.196614, 16.999742], [7.981963, 0.817616, 18.232926], [6.527115, 3.164631, 18.830537], [7.982246, 5.633523, 19.423137], [6.527115, -0.713881, 20.145738], [7.970325, 1.69177, 20.924724], [6.527115, 4.150421, 21.523665], [7.982482, 6.587503, 22.188253], [6.527115, 1.102979, 0.462601], [7.987515, 3.527983, 1.056584], [6.527115, 6.036207, 1.652272], [7.996822, 8.393785, 2.526888], [6.527115, 2.064494, 3.214382], [7.975988, 4.567681, 3.632984], [6.527115, 6.865704, 4.404195], [7.971864, 2.774697, 5.621207], [7.981989, 7.543894, 16.366533], [6.527115, 1.335136, 15.817883], [7.980693, 3.693179, 15.05661], [6.527115, 6.119802, 14.305014], [7.977708, -0.115192, 13.691586], [6.527115, 2.288491, 13.009916], [7.987026, 4.698097, 12.267822], [6.527115, 7.140776, 11.619106], [7.976626, 0.853482, 10.934951], [6.527115, 3.276032, 10.244835], [7.982874, 5.712865, 9.549072], [6.527115, 8.118482, 8.869771], [7.978581, 1.818372, 8.212716], [6.527115, 4.313914, 7.494455], [7.99179, 6.706337, 6.810914], [6.527115, 0.380454, 6.080839]]}}, {"cell": "clean Σ5(100) twist boundary", "dft_version": "0.2.0", "k_mesh": [4, 4, 2], "energy_eV": -760389.0121489483, "stress_GPa": [[1.06, -0.0286, 0.0035], [-0.0286, 1.1029, 0.0017], [0.0035, 0.0017, 0.3469]], "total_site_moment_bohr_magnetons": 0.0, "start_made_by": "relaxation in the learned potential PET-OMat", "start_angstrom": {"symbols": ["Ag", "Ag", "Ag", "Ag", "Ag", "Ag", "Ag", "Ag", "Ag", "Ag", "Ag", "Ag", "Ag", "Ag", "Ag", "Ag", "Ag", "Ag", "Ag", "Ag", "Ag", "Ag", "Ag", "Ag", "Ag", "Ag", "Ag", "Ag", "Ag", "Ag", "Ag", "Ag", "Ag", "Ag", "Ag", "Ag", "Ag", "Ag", "Ag", "Ag", "Ag", "Ag", "Ag", "Ag", "Ag", "Ag", "Ag", "Ag", "Ag", "Ag", "Ag", "Ag", "Ag", "Ag", "Ag", "Ag", "Ag", "Ag", "Ag", "Ag", "Ag", "Ag", "Ag", "Ag", "Ag", "Ag", "Ag", "Ag", "Ag", "Ag", "Ag", "Ag", "Ag", "Ag", "Ag", "Ag", "Ag", "Ag", "Ag", "Ag", "Ag", "Ag", "Ag", "Ag", "Ag", "Ag", "Ag", "Ag", "Ag", "Ag", "Ag", "Ag", "Ag", "Ag", "Ag", "Ag", "Ag", "Ag", "Ag", "Ag"], "cell": [[8.707596, -2.902532, 0.0], [2.902532, 8.707596, 0.0], [2.322026, 1.161013, 21.199068]], "positions": [[11.021211, 4.079211, 16.88076], [5.206446, 4.1582, 17.155065], [5.296016, 6.994522, 17.153913], [2.237293, 1.16633, 17.154943], [11.03289, 1.100667, 17.155405], [12.455213, 5.500447, 19.139728], [6.668747, 5.534104, 19.210138], [9.589259, 2.657854, 19.149111], [3.795747, 2.606174, 19.139265], [3.732892, 5.552141, 19.139755], [-0.008127, 0.016319, 0.010571], [8.709951, 0.014754, 0.010355], [8.705249, 2.922838, 0.026208], [5.210651, 4.075877, 21.194002], [2.883923, 5.822948, 0.010787], [1.460686, 1.498269, 2.080482], [10.183007, 1.446574, 2.080454], [10.120153, 4.392542, 2.080945], [4.32664, 4.340861, 2.071099], [7.247153, 1.464612, 2.010072], [2.894688, 2.919504, 4.33945], [2.883009, 5.898048, 4.064805], [11.678606, 5.832385, 4.065267], [8.619883, 0.004194, 4.066297], [8.709453, 2.840515, 4.065145], [4.288993, 7.327638, 14.664679], [9.570921, -0.274099, 14.938984], [9.044216, 3.734495, 14.664339], [11.366513, 2.102775, 14.664801], [4.868726, 3.152712, 14.665831], [9.279566, 1.719918, 12.680479], [2.859581, 2.92118, 12.670633], [11.018485, 4.080808, 12.609606], [4.670999, 5.236505, 12.680016], [12.765568, 6.440314, 12.679989], [11.311748, 2.048092, 10.610105], [4.931215, 3.218429, 10.609889], [4.352328, 7.274881, 10.625742], [9.563571, -0.276166, 10.594468], [8.984685, 3.780286, 10.610321], [4.636334, 5.278797, 8.539731], [1.150331, 0.558401, 8.540221], [9.2449, 1.762211, 8.540194], [2.897414, 2.917907, 8.610604], [11.056318, 4.077535, 8.549577], [9.626907, -0.328923, 6.555531], [9.047174, 3.846004, 6.554378], [2.549387, 4.89594, 6.555409], [4.871683, 3.26422, 6.555871], [4.344979, 7.272814, 6.281226], [5.216147, 1.176679, 16.88076], [11.01151, 7.060732, 17.155065], [8.198548, 1.189458, 17.153913], [8.042357, 4.068862, 17.154943], [8.130358, 6.905731, 17.155405], [6.650149, 2.597915, 19.139728], [9.571279, -0.27096, 19.210138], [6.686728, 8.462918, 19.149111], [9.600811, 5.508705, 19.139265], [6.635424, -0.252923, 19.139755], [5.796937, 2.918851, 0.010571], [5.807419, 5.819818, 0.010355], [2.900185, 0.020306, 0.026208], [11.015715, 6.978409, 21.194002], [5.786455, 0.017884, 0.010787], [7.26575, 4.400801, 2.080482], [7.280476, 7.251638, 2.080454], [4.315089, 1.49001, 2.080945], [7.229172, -1.464203, 2.071099], [4.344621, 7.269675, 2.010072], [8.699752, 5.822036, 4.33945], [5.785541, 0.092984, 4.064805], [5.873543, 2.929853, 4.065267], [5.717351, 5.809258, 4.066297], [2.904389, -0.062016, 4.065145], [7.191525, 1.522574, 14.664679], [6.668389, 5.530965, 14.938984], [3.239152, 0.831964, 14.664339], [8.463981, 7.907839, 14.664801], [10.673789, 6.055243, 14.665831], [6.377034, 7.524982, 12.680479], [8.664645, 5.823712, 12.670633], [5.213421, 1.178276, 12.609606], [7.573531, -0.568559, 12.680016], [6.960504, 3.537782, 12.679989], [5.506684, -0.85444, 10.610105], [10.736278, 6.120961, 10.609889], [7.25486, 1.469817, 10.625742], [6.661039, 5.528898, 10.594468], [3.179621, 0.877754, 10.610321], [7.538866, -0.526266, 8.539731], [6.955395, 3.460933, 8.540221], [6.342368, 7.567275, 8.540194], [8.702478, 5.820439, 8.610604], [5.251254, 1.175003, 8.549577], [6.724375, 5.476141, 6.555531], [3.24211, 0.943472, 6.554378], [5.451919, -0.909124, 6.555409], [10.676747, 6.166752, 6.555871], [7.247511, 1.46775, 6.281226]]}, "relaxed_by_dft_angstrom": {"symbols": ["Ag", "Ag", "Ag", "Ag", "Ag", "Ag", "Ag", "Ag", "Ag", "Ag", "Ag", "Ag", "Ag", "Ag", "Ag", "Ag", "Ag", "Ag", "Ag", "Ag", "Ag", "Ag", "Ag", "Ag", "Ag", "Ag", "Ag", "Ag", "Ag", "Ag", "Ag", "Ag", "Ag", "Ag", "Ag", "Ag", "Ag", "Ag", "Ag", "Ag", "Ag", "Ag", "Ag", "Ag", "Ag", "Ag", "Ag", "Ag", "Ag", "Ag", "Ag", "Ag", "Ag", "Ag", "Ag", "Ag", "Ag", "Ag", "Ag", "Ag", "Ag", "Ag", "Ag", "Ag", "Ag", "Ag", "Ag", "Ag", "Ag", "Ag", "Ag", "Ag", "Ag", "Ag", "Ag", "Ag", "Ag", "Ag", "Ag", "Ag", "Ag", "Ag", "Ag", "Ag", "Ag", "Ag", "Ag", "Ag", "Ag", "Ag", "Ag", "Ag", "Ag", "Ag", "Ag", "Ag", "Ag", "Ag", "Ag", "Ag"], "cell": [[8.707596, -2.902532, 0.0], [2.902532, 8.707596, 0.0], [2.322026, 1.161013, 21.199068]], "positions": [[11.021211, 4.079211, 16.88076], [5.206446, 4.1582, 17.155065], [5.296016, 6.994522, 17.153913], [2.237293, 1.16633, 17.154943], [11.03289, 1.100667, 17.155405], [12.455213, 5.500447, 19.139728], [6.668747, 5.534104, 19.210138], [9.58926, 2.657854, 19.149111], [3.795747, 2.606173, 19.139265], [3.732892, 5.552141, 19.139755], [-0.008127, 0.016319, 0.010571], [8.709951, 0.014754, 0.010355], [8.705249, 2.922838, 0.026208], [5.210651, 4.075877, 21.194002], [2.883923, 5.822948, 0.010787], [1.460686, 1.498269, 2.080482], [10.183007, 1.446574, 2.080455], [10.120153, 4.392542, 2.080945], [4.32664, 4.340861, 2.071099], [7.247153, 1.464611, 2.010072], [2.894688, 2.919504, 4.33945], [2.883009, 5.898048, 4.064805], [11.678607, 5.832385, 4.065267], [8.619883, 0.004194, 4.066297], [8.709453, 2.840515, 4.065145], [4.288993, 7.327638, 14.664679], [9.570921, -0.274099, 14.938984], [9.044217, 3.734495, 14.664339], [11.366513, 2.102775, 14.664801], [4.868726, 3.152711, 14.665831], [9.279566, 1.719918, 12.680479], [2.859581, 2.92118, 12.670633], [11.018485, 4.080808, 12.609606], [4.670999, 5.236505, 12.680016], [12.765568, 6.440314, 12.679989], [11.311748, 2.048092, 10.610105], [4.931215, 3.218429, 10.609889], [4.352328, 7.274881, 10.625742], [9.563571, -0.276166, 10.594468], [8.984685, 3.780286, 10.610321], [4.636334, 5.278797, 8.539731], [1.150331, 0.558401, 8.540221], [9.2449, 1.762211, 8.540194], [2.897414, 2.917907, 8.610604], [11.056318, 4.077535, 8.549577], [9.626907, -0.328923, 6.555531], [9.047174, 3.846004, 6.554379], [2.549387, 4.89594, 6.555409], [4.871683, 3.26422, 6.555871], [4.344979, 7.272814, 6.281226], [5.216147, 1.176679, 16.88076], [11.01151, 7.060732, 17.155065], [8.198548, 1.189458, 17.153913], [8.042357, 4.068862, 17.154943], [8.130358, 6.905731, 17.155405], [6.650149, 2.597915, 19.139728], [9.571279, -0.27096, 19.210138], [6.686728, 8.462918, 19.149111], [9.600811, 5.508705, 19.139265], [6.635424, -0.252923, 19.139755], [5.796937, 2.918851, 0.010571], [5.807419, 5.819818, 0.010355], [2.900185, 0.020306, 0.026208], [11.015715, 6.978409, 21.194002], [5.786455, 0.017884, 0.010787], [7.26575, 4.400801, 2.080482], [7.280475, 7.251638, 2.080455], [4.315089, 1.49001, 2.080945], [7.229172, -1.464203, 2.071099], [4.344621, 7.269675, 2.010072], [8.699752, 5.822036, 4.33945], [5.785541, 0.092984, 4.064805], [5.873543, 2.929853, 4.065267], [5.717351, 5.809258, 4.066297], [2.904389, -0.062017, 4.065145], [7.191525, 1.522574, 14.664679], [6.668389, 5.530965, 14.938984], [3.239153, 0.831963, 14.664339], [8.463981, 7.907839, 14.664801], [10.67379, 6.055243, 14.665831], [6.377034, 7.524982, 12.680479], [8.664645, 5.823712, 12.670633], [5.213421, 1.178276, 12.609606], [7.573531, -0.568559, 12.680016], [6.960504, 3.537782, 12.679989], [5.506684, -0.85444, 10.610105], [10.736279, 6.120961, 10.609889], [7.25486, 1.469817, 10.625742], [6.661039, 5.528898, 10.594468], [3.179621, 0.877754, 10.610321], [7.538866, -0.526267, 8.539731], [6.955395, 3.460933, 8.540221], [6.342368, 7.567275, 8.540194], [8.702478, 5.820439, 8.610604], [5.251254, 1.175003, 8.549577], [6.724375, 5.476141, 6.555531], [3.24211, 0.943472, 6.554379], [5.451919, -0.909124, 6.555409], [10.676747, 6.166752, 6.555871], [7.247511, 1.46775, 6.281226]]}}, {"cell": "Σ5(100) twist boundary with one C", "site": "interstitial, 6 neighbours at 2.24–2.35 Å and the next at 2.93", "energy_from_the_grain_eV": -0.485, "k_mesh": [4, 4, 2], "energy_eV": -760637.0131997591, "stress_GPa": [[0.8527, -0.0206, 0.0857], [-0.0206, 0.8614, -0.0864], [0.0857, -0.0864, -0.0046]], "total_site_moment_bohr_magnetons": 0.0, "start_made_by": "relaxation in the learned potential PET-OMat", "start_angstrom": {"symbols": ["Ag", "Ag", "Ag", "Ag", "Ag", "Ag", "Ag", "Ag", "Ag", "Ag", "Ag", "Ag", "Ag", "Ag", "Ag", "Ag", "Ag", "Ag", "Ag", "Ag", "Ag", "Ag", "Ag", "Ag", "Ag", "Ag", "Ag", "Ag", "Ag", "Ag", "Ag", "Ag", "Ag", "Ag", "Ag", "Ag", "Ag", "Ag", "Ag", "Ag", "Ag", "Ag", "Ag", "Ag", "Ag", "Ag", "Ag", "Ag", "Ag", "Ag", "Ag", "Ag", "Ag", "Ag", "Ag", "Ag", "Ag", "Ag", "Ag", "Ag", "Ag", "Ag", "Ag", "Ag", "Ag", "Ag", "Ag", "Ag", "Ag", "Ag", "Ag", "Ag", "Ag", "Ag", "Ag", "Ag", "Ag", "Ag", "Ag", "Ag", "Ag", "Ag", "Ag", "Ag", "Ag", "Ag", "Ag", "Ag", "Ag", "Ag", "Ag", "Ag", "Ag", "Ag", "Ag", "Ag", "Ag", "Ag", "Ag", "Ag", "C"], "cell": [[8.707596, -2.902532, 0.0], [2.902532, 8.707596, 0.0], [2.322026, 1.161013, 21.199068]], "positions": [[11.037066, 4.063815, 16.876249], [5.260719, 4.126899, 17.165234], [5.332289, 6.9681, 17.139467], [2.275868, 1.138763, 17.161125], [11.088023, 1.067297, 17.131719], [12.500989, 5.468765, 19.136104], [6.71646, 5.511174, 19.200721], [9.636919, 2.624053, 19.13319], [3.837488, 2.57728, 19.136271], [3.775696, 5.525197, 19.124473], [0.035023, -0.020154, -0.004638], [8.755676, -0.013158, -0.005659], [8.75277, 2.894075, 0.01147], [5.261036, 4.045558, 21.175062], [2.932308, 5.794666, -0.00325], [1.511968, 1.454336, 2.027204], [10.228252, 1.429916, 2.044098], [10.160905, 4.37018, 2.087352], [4.384288, 4.298547, 2.048896], [7.314256, 1.432494, 2.014004], [2.988351, 2.94963, 4.264358], [2.938415, 5.854334, 4.040051], [11.686128, 5.774379, 4.071024], [8.699857, -0.034044, 4.046296], [8.765554, 2.809686, 4.07628], [4.251708, 7.370452, 14.679707], [9.548507, -0.258993, 14.932626], [9.009014, 3.773167, 14.645911], [11.313438, 2.138543, 14.655543], [4.812239, 3.189876, 14.673177], [9.231227, 1.7552, 12.67599], [2.81593, 2.961998, 12.664548], [10.982017, 4.12174, 12.611952], [4.630421, 5.277621, 12.687008], [12.716745, 6.477076, 12.680104], [11.269515, 2.092069, 10.616696], [4.88864, 3.263238, 10.614058], [4.30953, 7.312892, 10.630734], [9.514453, -0.23139, 10.596985], [8.938404, 3.818977, 10.61778], [4.598789, 5.322444, 8.543441], [1.094565, 0.600074, 8.577797], [9.193077, 1.80428, 8.556683], [2.865722, 2.974432, 8.620439], [11.008612, 4.121102, 8.558875], [9.54077, -0.246138, 6.632965], [8.992722, 3.877405, 6.560999], [2.506356, 4.958911, 6.564093], [4.854013, 3.330573, 6.531696], [4.316273, 7.245804, 6.310369], [5.232395, 1.161901, 16.877782], [11.067122, 7.030122, 17.160814], [8.234916, 1.16187, 17.139469], [8.07883, 4.039428, 17.157753], [8.185084, 6.872175, 17.129177], [6.696571, 2.561984, 19.134113], [9.615412, -0.293341, 19.199489], [6.735284, 8.429021, 19.132554], [9.644288, 5.479553, 19.127688], [6.678428, -0.285008, 19.127037], [5.851387, 2.881468, -0.005593], [5.855641, 5.784901, -0.002185], [2.950051, -0.020438, 0.011462], [11.059311, 6.948345, 21.182101], [5.836327, -0.015349, 0.000114], [7.315494, 4.358162, 2.061841], [7.319913, 7.210244, 2.082528], [4.381583, 1.444817, 2.048983], [7.273821, -1.49692, 2.042394], [4.389536, 7.230178, 1.992199], [8.698577, 5.79947, 4.334216], [5.866961, 0.048449, 4.039768], [5.92791, 2.890846, 4.061292], [5.755444, 5.750195, 4.051661], [2.974042, -0.12034, 4.059561], [7.155425, 1.563822, 14.680381], [6.644807, 5.546173, 14.934915], [3.199866, 0.872968, 14.646471], [8.408718, 7.945894, 14.655304], [10.617435, 6.092849, 14.669939], [6.328346, 7.56172, 12.67987], [8.619838, 5.863467, 12.667294], [5.173801, 1.221941, 12.613607], [7.529321, -0.526111, 12.687176], [6.912708, 3.574158, 12.687838], [5.454684, -0.810123, 10.617752], [10.683615, 6.162291, 10.619564], [7.197093, 1.512929, 10.630042], [6.61974, 5.568873, 10.596548], [3.136844, 0.924041, 10.61664], [7.464442, -0.481897, 8.561746], [6.906776, 3.501656, 8.548295], [6.30005, 7.618438, 8.551929], [8.663158, 5.861421, 8.613915], [5.179855, 1.225818, 8.527225], [6.700528, 5.532134, 6.573126], [3.152694, 0.994087, 6.556371], [5.384827, -0.851567, 6.546947], [10.616839, 6.201525, 6.56059], [7.205797, 1.500451, 6.287913], [1.538002, 1.385752, 4.949776]]}, "relaxed_by_dft_angstrom": {"symbols": ["Ag", "Ag", "Ag", "Ag", "Ag", "Ag", "Ag", "Ag", "Ag", "Ag", "Ag", "Ag", "Ag", "Ag", "Ag", "Ag", "Ag", "Ag", "Ag", "Ag", "Ag", "Ag", "Ag", "Ag", "Ag", "Ag", "Ag", "Ag", "Ag", "Ag", "Ag", "Ag", "Ag", "Ag", "Ag", "Ag", "Ag", "Ag", "Ag", "Ag", "Ag", "Ag", "Ag", "Ag", "Ag", "Ag", "Ag", "Ag", "Ag", "Ag", "Ag", "Ag", "Ag", "Ag", "Ag", "Ag", "Ag", "Ag", "Ag", "Ag", "Ag", "Ag", "Ag", "Ag", "Ag", "Ag", "Ag", "Ag", "Ag", "Ag", "Ag", "Ag", "Ag", "Ag", "Ag", "Ag", "Ag", "Ag", "Ag", "Ag", "Ag", "Ag", "Ag", "Ag", "Ag", "Ag", "Ag", "Ag", "Ag", "Ag", "Ag", "Ag", "Ag", "Ag", "Ag", "Ag", "Ag", "Ag", "Ag", "Ag", "C"], "cell": [[8.707596, -2.902532, 0.0], [2.902532, 8.707596, 0.0], [2.322026, 1.161013, 21.199068]], "positions": [[11.034274, 4.066552, 16.872051], [5.261222, 4.125995, 17.161608], [5.328216, 6.970643, 17.136341], [2.276364, 1.140677, 17.159361], [11.086948, 1.076736, 17.133123], [12.499552, 5.474437, 19.132094], [6.712978, 5.509822, 19.200469], [9.634808, 2.621522, 19.134335], [3.836886, 2.577039, 19.128929], [3.777912, 5.529029, 19.119134], [0.033118, -0.018959, -0.007643], [8.759675, -0.012288, -0.007482], [8.753533, 2.895301, 0.001527], [5.260038, 4.042379, 21.174038], [2.929775, 5.796767, -0.007454], [1.510583, 1.44676, 2.02813], [10.226434, 1.425477, 2.042578], [10.160186, 4.368668, 2.079373], [4.385111, 4.299437, 2.036503], [7.313613, 1.433057, 2.006375], [3.011777, 2.964336, 4.252656], [2.937562, 5.847634, 4.036679], [11.658257, 5.764921, 4.062099], [8.696895, -0.019441, 4.043303], [8.76779, 2.818941, 4.078499], [4.254116, 7.368105, 14.681009], [9.549161, -0.260405, 14.936734], [9.006377, 3.773763, 14.648091], [11.312382, 2.135636, 14.656394], [4.815109, 3.194967, 14.674319], [9.233541, 1.756617, 12.677713], [2.817365, 2.959883, 12.664362], [10.981223, 4.120675, 12.611463], [4.627939, 5.280023, 12.687428], [12.716906, 6.474061, 12.681256], [11.268885, 2.090561, 10.621656], [4.887559, 3.266978, 10.616077], [4.31136, 7.314134, 10.632159], [9.512205, -0.233682, 10.603077], [8.938272, 3.81678, 10.621789], [4.595239, 5.320505, 8.546726], [1.098882, 0.603459, 8.573721], [9.19522, 1.805635, 8.565505], [2.863204, 2.97132, 8.621478], [11.009757, 4.121767, 8.562161], [9.528795, -0.23128, 6.641926], [8.989952, 3.876011, 6.564649], [2.505543, 4.960313, 6.559674], [4.8599, 3.335128, 6.533651], [4.310088, 7.236151, 6.308342], [5.231285, 1.160971, 16.873319], [11.062751, 7.029929, 17.157901], [8.232023, 1.168242, 17.133592], [8.083126, 4.043844, 17.156533], [8.182445, 6.878091, 17.12853], [6.697295, 2.565464, 19.128569], [9.612227, -0.289252, 19.197701], [6.733155, 8.426063, 19.128089], [9.641712, 5.479651, 19.126446], [6.679503, -0.281981, 19.121069], [5.849745, 2.879162, -0.009069], [5.856634, 5.783226, -0.009152], [2.950141, -0.022522, 0.004419], [11.057228, 6.948768, 21.177755], [5.831424, -0.014678, -0.001874], [7.315258, 4.352093, 2.054333], [7.317257, 7.203662, 2.078583], [4.375509, 1.440502, 2.055743], [7.275544, -1.491835, 2.036428], [4.391454, 7.232389, 1.989816], [8.689887, 5.797347, 4.337628], [5.867256, 0.037995, 4.038703], [5.927574, 2.882413, 4.062086], [5.751682, 5.729709, 4.054893], [2.98118, -0.147016, 4.0663], [7.158488, 1.563454, 14.677836], [6.647018, 5.547663, 14.942305], [3.198747, 0.872925, 14.649907], [8.412669, 7.943093, 14.657041], [10.621051, 6.094521, 14.670396], [6.332014, 7.559809, 12.687401], [8.622268, 5.861504, 12.667563], [5.172446, 1.224542, 12.613215], [7.529396, -0.526008, 12.687922], [6.910664, 3.576172, 12.688337], [5.456626, -0.80987, 10.626465], [10.685688, 6.160002, 10.621716], [7.196085, 1.517082, 10.634511], [6.618911, 5.570328, 10.602418], [3.13862, 0.920633, 10.62118], [7.465199, -0.483901, 8.568886], [6.908746, 3.507662, 8.553808], [6.300019, 7.616333, 8.554029], [8.661055, 5.863993, 8.621751], [5.184315, 1.229469, 8.537936], [6.701192, 5.541474, 6.571947], [3.171843, 0.988701, 6.566584], [5.399444, -0.842963, 6.551669], [10.618361, 6.19674, 6.562354], [7.20131, 1.50997, 6.290224], [1.550572, 1.379468, 4.960938]]}}, {"cell": "Σ5(100) twist boundary with one C", "site": "interstitial, 6 neighbours at 2.17–2.31 Å and the next at 3.50", "energy_from_the_grain_eV": -0.113, "k_mesh": [4, 4, 2], "energy_eV": -760636.6286833873, "stress_GPa": [[0.6106, -0.0209, -0.004], [-0.0209, 0.6463, -0.0014], [-0.004, -0.0014, -0.2618]], "total_site_moment_bohr_magnetons": 0.0, "start_made_by": "relaxation in the learned potential PET-OMat", "start_angstrom": {"symbols": ["Ag", "Ag", "Ag", "Ag", "Ag", "Ag", "Ag", "Ag", "Ag", "Ag", "Ag", "Ag", "Ag", "Ag", "Ag", "Ag", "Ag", "Ag", "Ag", "Ag", "Ag", "Ag", "Ag", "Ag", "Ag", "Ag", "Ag", "Ag", "Ag", "Ag", "Ag", "Ag", "Ag", "Ag", "Ag", "Ag", "Ag", "Ag", "Ag", "Ag", "Ag", "Ag", "Ag", "Ag", "Ag", "Ag", "Ag", "Ag", "Ag", "Ag", "Ag", "Ag", "Ag", "Ag", "Ag", "Ag", "Ag", "Ag", "Ag", "Ag", "Ag", "Ag", "Ag", "Ag", "Ag", "Ag", "Ag", "Ag", "Ag", "Ag", "Ag", "Ag", "Ag", "Ag", "Ag", "Ag", "Ag", "Ag", "Ag", "Ag", "Ag", "Ag", "Ag", "Ag", "Ag", "Ag", "Ag", "Ag", "Ag", "Ag", "Ag", "Ag", "Ag", "Ag", "Ag", "Ag", "Ag", "Ag", "Ag", "Ag", "C"], "cell": [[8.707596, -2.902532, 0.0], [2.902532, 8.707596, 0.0], [2.322026, 1.161013, 21.199068]], "positions": [[11.028304, 4.083657, 16.887848], [5.216418, 4.166199, 17.164983], [5.306227, 7.005948, 17.155262], [2.243636, 1.176516, 17.167023], [11.04326, 1.105769, 17.165394], [12.463126, 5.50656, 19.141328], [6.674157, 5.544759, 19.213788], [9.599474, 2.66562, 19.150872], [3.804508, 2.612329, 19.143148], [3.74191, 5.561669, 19.140904], [-0.00182, 0.023879, 0.009363], [8.716685, 0.021692, 0.005984], [8.713195, 2.92932, 0.023313], [5.216847, 4.083508, 21.188589], [2.889831, 5.830787, 0.010322], [1.467134, 1.507458, 2.068918], [10.190762, 1.451847, 2.072305], [10.123583, 4.401043, 2.070505], [4.331645, 4.34536, 2.059668], [7.251783, 1.471457, 1.997134], [2.897459, 2.923451, 4.33054], [2.88584, 5.905193, 4.049464], [11.683995, 5.841121, 4.049676], [8.619804, 0.007842, 4.046492], [8.71717, 2.842375, 4.046135], [4.282809, 7.324847, 14.675645], [9.570505, -0.275378, 14.953126], [9.041483, 3.732222, 14.682338], [11.361255, 2.101699, 14.676882], [4.858865, 3.154312, 14.685876], [9.273357, 1.720141, 12.707953], [2.854063, 2.918594, 12.693275], [11.016872, 4.076821, 12.626948], [4.670171, 5.239229, 12.69757], [12.757868, 6.434426, 12.696731], [11.303561, 2.02257, 10.643648], [4.941368, 3.201076, 10.634046], [4.352014, 7.273881, 10.644439], [9.546268, -0.260353, 10.620995], [8.963961, 3.764538, 10.636945], [4.683598, 5.16461, 8.56049], [1.09836, 0.672707, 8.56387], [9.225309, 1.73387, 8.545696], [2.89483, 2.917958, 8.613869], [10.942576, 4.025807, 8.577552], [9.60406, -0.309043, 6.537479], [9.026213, 3.823139, 6.539783], [2.542552, 4.86905, 6.534561], [4.889787, 3.238364, 6.539167], [4.348374, 7.273501, 6.199937], [5.220555, 1.180044, 16.890964], [11.018895, 7.069321, 17.163024], [8.209671, 1.198853, 17.162139], [8.050218, 4.077812, 17.169567], [8.139604, 6.910239, 17.167591], [6.65691, 2.604558, 19.142955], [9.578232, -0.263782, 19.213797], [6.693391, 8.470297, 19.152007], [9.61036, 5.515749, 19.143418], [6.641895, -0.244091, 19.141443], [5.804125, 2.926773, 0.005187], [5.81433, 5.826951, 0.008768], [2.907687, 0.027279, 0.025612], [11.022068, 6.985827, 21.188381], [5.793228, 0.026467, 0.005488], [7.273258, 4.409283, 2.071612], [7.289502, 7.258339, 2.068559], [4.319995, 1.499595, 2.07217], [7.233102, -1.458793, 2.062367], [4.349473, 7.276524, 1.99899], [8.702799, 5.826243, 4.33053], [5.785603, 0.10313, 4.048468], [5.882041, 2.941536, 4.048104], [5.721124, 5.815819, 4.046846], [2.909589, -0.056559, 4.045579], [7.183757, 1.521102, 14.685129], [6.670268, 5.531801, 14.957118], [3.232796, 0.829896, 14.680896], [8.455315, 7.906165, 14.67944], [10.665149, 6.052957, 14.684079], [6.370429, 7.527537, 12.696559], [8.659945, 5.822644, 12.69339], [5.209868, 1.176906, 12.638406], [7.572655, -0.569158, 12.709683], [6.953069, 3.537654, 12.711009], [5.520281, -0.842045, 10.63571], [10.708162, 6.125067, 10.643092], [7.250097, 1.468521, 10.65813], [6.680949, 5.520967, 10.627783], [3.18344, 0.902117, 10.641219], [7.511068, -0.511309, 8.544477], [6.97843, 3.442908, 8.544809], [6.452682, 7.612057, 8.565317], [8.699195, 5.819206, 8.614631], [5.266658, 1.198168, 8.552831], [6.750335, 5.46555, 6.532611], [3.243193, 0.966776, 6.535741], [5.470274, -0.889993, 6.537798], [10.648551, 6.168684, 6.536437], [7.247908, 1.46779, 6.251922], [4.342709, 7.272916, 8.383974]]}, "relaxed_by_dft_angstrom": {"symbols": ["Ag", "Ag", "Ag", "Ag", "Ag", "Ag", "Ag", "Ag", "Ag", "Ag", "Ag", "Ag", "Ag", "Ag", "Ag", "Ag", "Ag", "Ag", "Ag", "Ag", "Ag", "Ag", "Ag", "Ag", "Ag", "Ag", "Ag", "Ag", "Ag", "Ag", "Ag", "Ag", "Ag", "Ag", "Ag", "Ag", "Ag", "Ag", "Ag", "Ag", "Ag", "Ag", "Ag", "Ag", "Ag", "Ag", "Ag", "Ag", "Ag", "Ag", "Ag", "Ag", "Ag", "Ag", "Ag", "Ag", "Ag", "Ag", "Ag", "Ag", "Ag", "Ag", "Ag", "Ag", "Ag", "Ag", "Ag", "Ag", "Ag", "Ag", "Ag", "Ag", "Ag", "Ag", "Ag", "Ag", "Ag", "Ag", "Ag", "Ag", "Ag", "Ag", "Ag", "Ag", "Ag", "Ag", "Ag", "Ag", "Ag", "Ag", "Ag", "Ag", "Ag", "Ag", "Ag", "Ag", "Ag", "Ag", "Ag", "Ag", "C"], "cell": [[8.707596, -2.902532, 0.0], [2.902532, 8.707596, 0.0], [2.322026, 1.161013, 21.199068]], "positions": [[11.025134, 4.084237, 16.883032], [5.213962, 4.165844, 17.162787], [5.304646, 7.007053, 17.156404], [2.243509, 1.174145, 17.168315], [11.0422, 1.10826, 17.167741], [12.460878, 5.508768, 19.142137], [6.672371, 5.543829, 19.216862], [9.598372, 2.664382, 19.15119], [3.803091, 2.611076, 19.139833], [3.742474, 5.561874, 19.140415], [-0.001484, 0.024096, 0.008264], [8.717309, 0.019182, 0.000737], [8.713234, 2.928183, 0.016945], [5.214933, 4.082174, 21.187707], [2.888996, 5.833061, 0.011786], [1.469418, 1.503884, 2.061726], [10.18652, 1.449515, 2.061729], [10.123368, 4.402088, 2.062177], [4.331062, 4.344163, 2.049442], [7.253212, 1.471645, 1.988324], [2.897578, 2.92178, 4.329335], [2.885157, 5.891629, 4.038855], [11.672751, 5.841518, 4.040344], [8.624313, 0.006363, 4.03824], [8.719562, 2.845027, 4.040355], [4.283205, 7.329726, 14.686623], [9.573217, -0.274579, 14.968028], [9.042443, 3.731924, 14.692302], [11.363166, 2.098127, 14.686839], [4.860644, 3.160504, 14.691466], [9.274627, 1.720557, 12.720182], [2.855586, 2.918904, 12.699683], [11.016969, 4.074357, 12.634283], [4.67395, 5.243574, 12.709421], [12.752193, 6.435987, 12.708221], [11.306993, 2.021476, 10.651088], [4.944398, 3.20449, 10.646112], [4.356839, 7.274184, 10.660152], [9.541029, -0.26172, 10.633844], [8.963917, 3.758786, 10.648213], [4.694467, 5.143835, 8.564388], [1.085004, 0.689663, 8.572985], [9.222184, 1.720869, 8.543121], [2.892773, 2.91709, 8.618642], [10.923754, 4.011001, 8.591906], [9.60274, -0.31368, 6.525496], [9.029438, 3.821306, 6.529176], [2.543567, 4.873582, 6.529131], [4.892287, 3.237748, 6.527582], [4.344044, 7.272813, 6.14275], [5.223021, 1.18393, 16.884692], [11.01733, 7.067343, 17.162668], [8.206396, 1.199773, 17.161779], [8.050252, 4.075652, 17.170214], [8.140711, 6.913295, 17.169198], [6.65418, 2.607092, 19.142387], [9.575991, -0.26415, 19.215347], [6.693999, 8.468366, 19.155786], [9.607899, 5.514713, 19.141026], [6.642459, -0.24357, 19.140851], [5.803775, 2.926238, 0.001665], [5.81542, 5.824738, 0.009128], [2.908561, 0.026252, 0.021396], [11.018961, 6.987196, 21.186298], [5.791544, 0.028874, 0.000657], [7.275759, 4.404916, 2.06227], [7.288971, 7.258814, 2.062494], [4.323433, 1.498103, 2.063499], [7.231992, -1.455418, 2.04883], [4.352037, 7.277328, 1.995476], [8.704325, 5.825607, 4.329766], [5.788642, 0.099553, 4.042302], [5.880637, 2.939908, 4.040473], [5.733056, 5.811284, 4.037634], [2.913964, -0.04664, 4.041563], [7.187202, 1.522784, 14.692383], [6.677242, 5.532275, 14.97141], [3.229997, 0.840075, 14.689528], [8.451671, 7.906003, 14.687691], [10.657492, 6.056251, 14.692983], [6.370378, 7.532567, 12.709396], [8.659522, 5.821981, 12.700563], [5.209344, 1.177752, 12.648128], [7.570917, -0.565793, 12.723522], [6.953115, 3.537148, 12.723125], [5.518502, -0.838478, 10.647928], [10.706629, 6.12401, 10.652392], [7.249742, 1.469382, 10.666413], [6.681176, 5.52278, 10.635722], [3.179663, 0.901462, 10.649514], [7.498979, -0.509721, 8.541955], [6.989922, 3.442162, 8.541919], [6.47317, 7.624839, 8.570573], [8.700201, 5.817657, 8.61944], [5.268331, 1.211774, 8.555165], [6.745809, 5.46948, 6.527979], [3.242795, 0.960653, 6.534015], [5.472719, -0.887449, 6.528785], [10.65606, 6.162938, 6.533013], [7.249894, 1.46784, 6.240206], [4.344063, 7.272378, 8.346065]]}}, {"cell": "Σ5(100) twist boundary with one C", "site": "interstitial, 6 neighbours at 2.17–2.20 Å and the next at 3.47", "energy_from_the_grain_eV": -0.014, "k_mesh": [4, 4, 2], "energy_eV": -760636.5252359911, "stress_GPa": [[0.6312, -0.0435, 0.0388], [-0.0435, 0.6028, -0.0729], [0.0388, -0.0729, -0.33]], "total_site_moment_bohr_magnetons": 0.0, "start_made_by": "relaxation in the learned potential PET-OMat", "start_angstrom": {"symbols": ["Ag", "Ag", "Ag", "Ag", "Ag", "Ag", "Ag", "Ag", "Ag", "Ag", "Ag", "Ag", "Ag", "Ag", "Ag", "Ag", "Ag", "Ag", "Ag", "Ag", "Ag", "Ag", "Ag", "Ag", "Ag", "Ag", "Ag", "Ag", "Ag", "Ag", "Ag", "Ag", "Ag", "Ag", "Ag", "Ag", "Ag", "Ag", "Ag", "Ag", "Ag", "Ag", "Ag", "Ag", "Ag", "Ag", "Ag", "Ag", "Ag", "Ag", "Ag", "Ag", "Ag", "Ag", "Ag", "Ag", "Ag", "Ag", "Ag", "Ag", "Ag", "Ag", "Ag", "Ag", "Ag", "Ag", "Ag", "Ag", "Ag", "Ag", "Ag", "Ag", "Ag", "Ag", "Ag", "Ag", "Ag", "Ag", "Ag", "Ag", "Ag", "Ag", "Ag", "Ag", "Ag", "Ag", "Ag", "Ag", "Ag", "Ag", "Ag", "Ag", "Ag", "Ag", "Ag", "Ag", "Ag", "Ag", "Ag", "Ag", "C"], "cell": [[8.707596, -2.902532, 0.0], [2.902532, 8.707596, 0.0], [2.322026, 1.161013, 21.199068]], "positions": [[11.034581, 4.067442, 16.866263], [5.250941, 4.133717, 17.152397], [5.334189, 6.971098, 17.132169], [2.269631, 1.143788, 17.152026], [11.074397, 1.067484, 17.125082], [12.496788, 5.471641, 19.11701], [6.707068, 5.516474, 19.198056], [9.6233, 2.629517, 19.114843], [3.828784, 2.588466, 19.125085], [3.769939, 5.522962, 19.108008], [0.039462, -0.008005, -0.011788], [8.741056, -0.024042, -0.002931], [8.742926, 2.888341, -0.05739], [5.251766, 4.03987, 21.185135], [2.942226, 5.789256, -0.005242], [1.481881, 1.425246, 2.076457], [10.282826, 1.326066, 2.10932], [10.24455, 4.412529, 2.088061], [4.402859, 4.3148, 2.063158], [7.195779, 1.387227, 2.023786], [2.911961, 2.884467, 4.3498], [2.994695, 5.850999, 4.068861], [11.713433, 5.785904, 4.089591], [8.604802, -0.101777, 4.097325], [8.818685, 2.716588, 4.253177], [4.259335, 7.364264, 14.676476], [9.552397, -0.260087, 14.929383], [9.016518, 3.767697, 14.646969], [11.324509, 2.134667, 14.655606], [4.822967, 3.182888, 14.666295], [9.242914, 1.751702, 12.67967], [2.82313, 2.956334, 12.668203], [10.990035, 4.11596, 12.612992], [4.636597, 5.271175, 12.688869], [12.729345, 6.470718, 12.686997], [11.276925, 2.08647, 10.618321], [4.889854, 3.253352, 10.622961], [4.320353, 7.30896, 10.636354], [9.530258, -0.244221, 10.602813], [8.949852, 3.817606, 10.617323], [4.589157, 5.310817, 8.548209], [1.117161, 0.594349, 8.553196], [9.208439, 1.797381, 8.573112], [2.865969, 2.959572, 8.622236], [11.030757, 4.123094, 8.568291], [9.600672, -0.278747, 6.589276], [8.987557, 3.901099, 6.638754], [2.473165, 4.945631, 6.555671], [4.822757, 3.309251, 6.555379], [4.327225, 7.284104, 6.304244], [5.228669, 1.166362, 16.87195], [11.060756, 7.04186, 17.152592], [8.226593, 1.169002, 17.13404], [8.066332, 4.049405, 17.146973], [8.176861, 6.880506, 17.126934], [6.685047, 2.573725, 19.123759], [9.607389, -0.287103, 19.197131], [6.724512, 8.436506, 19.124707], [9.635465, 5.488589, 19.112369], [6.669264, -0.275497, 19.11528], [5.823004, 2.895846, -0.013272], [5.850222, 5.807993, -0.007036], [2.932387, -0.00098, -0.007639], [11.055246, 6.967602, 21.169716], [5.803405, -0.007767, -0.009785], [7.293869, 4.455595, 2.108164], [7.304475, 7.275978, 2.068829], [4.314567, 1.475134, 2.089346], [7.247466, -1.492748, 2.062372], [4.413683, 7.250303, 2.001969], [8.724191, 5.830838, 4.381719], [5.783711, 0.07537, 4.08451], [5.911099, 2.927853, 4.104188], [5.779289, 5.822018, 4.069688], [2.930509, -0.072809, 4.103807], [7.161468, 1.560353, 14.673455], [6.651458, 5.543879, 14.928531], [3.211326, 0.865737, 14.646639], [8.422701, 7.941406, 14.653233], [10.627655, 6.08627, 14.669311], [6.340324, 7.553897, 12.683218], [8.631714, 5.856958, 12.668027], [5.184181, 1.215121, 12.612404], [7.542382, -0.532675, 12.688667], [6.923781, 3.569859, 12.683994], [5.470825, -0.816048, 10.625737], [10.70587, 6.158042, 10.624876], [7.217639, 1.504421, 10.635832], [6.622005, 5.562746, 10.604654], [3.144344, 0.912902, 10.620437], [7.502862, -0.496768, 8.560592], [6.899113, 3.496895, 8.570027], [6.305703, 7.599722, 8.560958], [8.672772, 5.870293, 8.638764], [5.211544, 1.208209, 8.561981], [6.686043, 5.510232, 6.588485], [3.200854, 0.974727, 6.581106], [5.411757, -0.881356, 6.576343], [10.658518, 6.212451, 6.55536], [7.211447, 1.478769, 6.333902], [8.756869, 2.86458, 2.107013]]}, "relaxed_by_dft_angstrom": {"symbols": ["Ag", "Ag", "Ag", "Ag", "Ag", "Ag", "Ag", "Ag", "Ag", "Ag", "Ag", "Ag", "Ag", "Ag", "Ag", "Ag", "Ag", "Ag", "Ag", "Ag", "Ag", "Ag", "Ag", "Ag", "Ag", "Ag", "Ag", "Ag", "Ag", "Ag", "Ag", "Ag", "Ag", "Ag", "Ag", "Ag", "Ag", "Ag", "Ag", "Ag", "Ag", "Ag", "Ag", "Ag", "Ag", "Ag", "Ag", "Ag", "Ag", "Ag", "Ag", "Ag", "Ag", "Ag", "Ag", "Ag", "Ag", "Ag", "Ag", "Ag", "Ag", "Ag", "Ag", "Ag", "Ag", "Ag", "Ag", "Ag", "Ag", "Ag", "Ag", "Ag", "Ag", "Ag", "Ag", "Ag", "Ag", "Ag", "Ag", "Ag", "Ag", "Ag", "Ag", "Ag", "Ag", "Ag", "Ag", "Ag", "Ag", "Ag", "Ag", "Ag", "Ag", "Ag", "Ag", "Ag", "Ag", "Ag", "Ag", "Ag", "C"], "cell": [[8.707596, -2.902532, 0.0], [2.902532, 8.707596, 0.0], [2.322026, 1.161013, 21.199068]], "positions": [[11.033876, 4.071586, 16.850005], [5.24248, 4.137471, 17.143705], [5.336137, 6.974864, 17.1242], [2.26585, 1.138095, 17.142177], [11.072314, 1.065164, 17.115413], [12.496578, 5.471799, 19.109775], [6.704398, 5.517249, 19.193661], [9.618445, 2.632104, 19.104726], [3.824908, 2.586896, 19.11296], [3.766058, 5.521073, 19.098517], [0.038858, -0.010857, -0.019309], [8.739597, -0.023331, -0.006354], [8.73781, 2.887663, -0.078571], [5.248643, 4.035827, 21.174089], [2.934459, 5.786258, -0.006224], [1.477237, 1.40389, 2.075049], [10.292841, 1.28865, 2.11955], [10.268325, 4.416015, 2.088323], [4.407732, 4.319241, 2.055231], [7.169338, 1.37879, 2.017277], [2.91805, 2.880122, 4.369914], [2.995252, 5.839987, 4.067741], [11.712135, 5.779006, 4.102935], [8.602785, -0.109825, 4.098161], [8.829269, 2.702409, 4.287033], [4.263242, 7.366709, 14.678439], [9.555453, -0.263007, 14.932829], [9.01672, 3.766718, 14.648984], [11.328842, 2.132618, 14.65615], [4.823452, 3.18535, 14.665566], [9.245061, 1.751705, 12.681242], [2.824966, 2.954305, 12.666267], [10.991978, 4.117531, 12.612688], [4.635938, 5.274213, 12.687621], [12.72888, 6.469554, 12.688622], [11.278245, 2.085725, 10.620323], [4.889303, 3.254108, 10.625509], [4.321618, 7.313407, 10.635529], [9.531963, -0.24499, 10.606715], [8.949481, 3.814529, 10.620165], [4.588023, 5.309138, 8.553719], [1.118815, 0.603032, 8.558257], [9.212403, 1.794592, 8.5778], [2.869623, 2.961168, 8.626538], [11.029943, 4.127321, 8.581974], [9.599647, -0.272927, 6.586779], [8.989167, 3.904679, 6.650183], [2.480723, 4.953939, 6.558944], [4.832654, 3.308489, 6.553888], [4.324205, 7.284513, 6.308729], [5.224825, 1.166844, 16.862631], [11.057425, 7.047937, 17.144673], [8.226852, 1.175139, 17.123246], [8.059099, 4.052564, 17.13679], [8.175998, 6.883553, 17.119162], [6.681766, 2.576115, 19.109098], [9.606962, -0.285459, 19.190524], [6.721777, 8.435818, 19.12035], [9.634548, 5.491379, 19.100904], [6.667657, -0.273867, 19.102883], [5.823565, 2.898677, -0.019487], [5.855696, 5.807923, -0.014452], [2.933586, -2.9e-05, -0.019648], [11.056757, 6.966145, 21.164665], [5.798635, -0.004589, -0.023125], [7.300723, 4.481563, 2.11402], [7.304384, 7.289327, 2.069908], [4.303662, 1.481174, 2.094801], [7.244738, -1.493554, 2.059763], [4.424512, 7.246532, 1.99821], [8.724419, 5.837286, 4.397365], [5.77886, 0.077088, 4.094564], [5.921185, 2.933889, 4.101659], [5.779592, 5.820617, 4.081216], [2.929648, -0.074026, 4.116345], [7.162702, 1.559538, 14.67315], [6.651314, 5.545027, 14.932845], [3.212041, 0.867479, 14.645824], [8.423461, 7.939725, 14.652752], [10.627606, 6.089864, 14.670953], [6.341082, 7.55556, 12.685249], [8.631491, 5.854869, 12.66693], [5.186047, 1.215996, 12.609262], [7.540767, -0.530009, 12.688689], [6.922113, 3.567073, 12.685868], [5.468971, -0.81557, 10.630042], [10.704987, 6.162395, 10.628906], [7.218853, 1.504703, 10.634002], [6.620149, 5.561293, 10.609156], [3.144379, 0.911163, 10.622968], [7.502559, -0.496223, 8.567076], [6.899036, 3.497608, 8.575715], [6.303584, 7.597921, 8.567162], [8.671412, 5.872877, 8.650821], [5.208724, 1.207465, 8.571375], [6.684067, 5.513977, 6.594636], [3.201523, 0.971163, 6.587435], [5.412344, -0.879868, 6.582836], [10.661878, 6.213426, 6.563708], [7.206534, 1.476826, 6.338069], [8.761324, 2.853409, 2.116776]]}}], "run_times": ["r²SCAN equation of state in the DFT code (1 atoms): 14 s on 16 vCPUs (Intel Xeon).", "vibrations with the learned potential PET-OMat (108 atoms): 63 s on 16 vCPUs (Intel Xeon).", "search for sites, and vibrations, with the learned potential PET-OMat, 4 runs (88 to 108 atoms): 140 to 276 s each on 16 vCPUs (AMD EPYC).", "r²SCAN relaxation, 16 runs (88 to 109 atoms): 119 to 755 s each on 16 vCPUs (AMD EPYC, Intel Xeon).", "search for the boundary's structure with the learned potential PET-OMat, 3 runs (88 to 100 atoms): 48 to 56 s each on 16 vCPUs (Intel Xeon)."]}